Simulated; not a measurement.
{"material": "Nb in Pt at 400 K", "family": "solutes at the grain boundaries of a chip's metals", "design": {"metal": "Pt", "solute": "Nb", "kelvin": 400}, "subject": "A solute's segregation to high-angle grain boundaries of a metal", "method": "The DFT code: r²SCAN with PAW at 420 eV and Gaussian smearing of 0.2 eV, extrapolated to none, with spin where the host is Ni, and a starting spin on solutes that may keep one. One solute lies in a cube of 108 atoms, or at one of three high-angle boundaries in a periodic bicrystal of 88 to 100. The learned potential PET-OMat (or PET-MAD, for O and F in Ni) picks up to four sites at each, and DFT relaxes them. The boundaries' widths, the harmonic vibrations and the thermal expansion come from such a potential. White and Coghlan's isotherm combines the sites. Each energy is corrected, from DFT's stress, for the strain that the cell would release if the grain could swell or the boundary widen. The boundary's stiffness is the potential's.", "check_against_measurements": {"summary": "Fourteen pairs, eleven in Cu or Ni and one each in Al, Pt and Nb, were compared with tracer diffusion, Auger spectra, microanalysis and boundary energies (among them Divinski and co-workers' on Ag, Bi, Ge and Ni in Cu), whose methods can differ by 0.3 eV, and by 0.9 for Fe in Cu. The change between two solutes, which was tested only in Cu and Ni, was 0.28 eV off, against 0.46 for predicting no change (in Cu alone, 0.27 against 0.34), with 17 of 18 large changes in the right direction, and our values were on average 0.2 eV too strong, and up to 0.5, or 0.7 for Co in Nb, a metal that isn't offered because one of our boundaries in it is unsound. The measured values were about 0.6 of ours, so the error grows with the strength, and none stronger than −1.1 eV was checked outside Fe. In Fe, which isn't offered, ten pairs did worse than predicting no change (0.55 against 0.35). Six more pairs, whose measurements are probably only bounds, came out 0.2 to 0.7 eV stronger than those, and nothing checks a solute in Ag, the deepest site or the added volume. The clean boundaries' energies, which the reports print, failed a check against hot metals (0.92 J/m² in Cu, against 0.63).", "properties": {"free energy of segregation to the boundaries": {"bar": "missed, with an error in a change of 0.28 eV on the fourteen pairs that we picked after seeing the measurements and before calculating, which is just at the bar and beats the 0.46 of predicting no change, and of 0.47 eV, with 12 of 18 large changes in the right direction, under the rules as first written, where predicting no change gives 0.39", "least_change_taken_as_resolved": "0.55 eV"}}, "failed": {"a clean boundary's energy": "an error in a change of 0.60 in the logarithm, against a bar of 0.30 and 0.50 for predicting no change"}}, "limits": "Three ordered boundaries stand for a polycrystal's. The sites fill independently, so solutes neither attract nor repel one another, beyond their own images 7 to 10 Å away. Whether the solute would dissolve or precipitate isn't tested. A site is set aside if the boundary rebuilds around it and stays so without the solute. In the small cell one grain can slide about 1 Å towards a solute. Such sites are kept, and their number is rough. A solute with no preference comes out near −0.05 eV, since the sites that are counted can make several monolayers. A solute with spin starts from one state in each cell, and no lower one is sought. In test cells of non-magnetic metals, of which only Cu's had a grain boundary, other starts lowered none by more than 0.13 eV, except Co in Au (0.7 eV).", "values": [{"property": "volume that one dissolved atom adds", "value": 1.523, "unit": "Å³"}, {"property": "free energy of segregation to the boundaries", "value": -0.101, "unit": "eV"}, {"property": "segregation energy at the deepest site that was calculated", "value": -0.204, "unit": "eV"}], "free_energy_of_segregation_eV_by_kelvin": {"400": -0.101, "500": -0.079, "600": -0.058, "700": -0.039, "800": -0.02, "900": -0.002}, "report": "Pt is fcc here, with a = 3.940 Å and a bulk modulus of 272 GPa.\nIn the grain, Nb (in place of one Pt, 12 neighbours at 2.75 Å and the next at 3.96) changes the volume by +1.52 Å³, or +10% of one Pt atom's. The learned potential PET-OMat relaxed that cell, and r²SCAN relaxed it further.\nThe energy to move one Nb from the grain to each site, without vibrations, so that a negative one attracts it. The learned potential PET-OMat picked and first relaxed these sites, and r²SCAN in the DFT code relaxed them further wherever its forces asked for that. A site's number names a place in that clean boundary, and is the same for every solute in this metal. Its count can take in other sites that are nearly alike.\n  Σ5(210) tilt, clean 0.95 J/m² at 0 K:\n    -0.08 eV, counted as 5.8 sites/nm² (in place of one Pt, 0.1 Å from site 8, 12 neighbours at 2.66–2.81 Å and the next at 3.94)\n    -0.06 eV, counted as 5.8 sites/nm² (in place of one Pt, 0.1 Å from site 6, 12 neighbours at 2.67–2.83 Å and the next at 3.85)\n    +0.05 eV, counted as 5.8 sites/nm² (in place of one Pt, 0.1 Å from site 5, 11 neighbours at 2.68–2.83 Å and the next at 3.71)\n  Σ9(221) tilt, clean 0.64 J/m² at 0 K:\n    -0.19 eV, counted as 4.3 sites/nm² (in place of one Pt, 0.1 Å from site 8, with like sites only 2.78 Å apart, 12 neighbours at 2.69–2.82 Å and the next at 3.90)\n    -0.06 eV, counted as 4.3 sites/nm² (in place of one Pt, 0.0 Å from site 5, with like sites only 2.76 Å apart, 12 neighbours at 2.74–2.86 Å and the next at 3.83)\n    +0.02 eV, counted as 4.3 sites/nm² (in place of one Pt, 0.0 Å from site 2, with like sites only 2.79 Å apart, 11 neighbours at 2.71–2.77 Å and the next at 3.51)\n  Σ5(100) twist, clean 0.62 J/m² at 0 K:\n    -0.20 eV, counted as 23.2 sites/nm² (in place of one Pt, 0.0 Å from site 4, 12 neighbours at 2.73–2.74 Å and the next at 3.97)\n    +0.32 eV, counted as 20.6 sites/nm² (in place of one Pt, 0.0 Å from site 1, with like sites only 2.56 Å apart, 10 neighbours at 2.51–2.85 Å and the next at 3.50)\nTo the three boundaries together, at 400 K and a quarter of a monolayer, the free energy of segregation is -0.10 eV. It would be -0.18 without the vibrations and thermal expansion, which are the learned potential's, on the structures that it relaxed.", "cells": [{"cell": "clean grain", "k_mesh": [6, 6, 6], "energy_eV": -1353972.806777636, "stress_GPa": [[-0.2623, 0.0, -0.0], [0.0, -0.2623, 0.0], [-0.0, 0.0, -0.2623]], "total_site_moment_bohr_magnetons": 0.0, "start_made_by": "the ideal lattice", "start_angstrom": {"symbols": ["Pt", "Pt", "Pt", "Pt", "Pt", "Pt", "Pt", "Pt", "Pt", "Pt", "Pt", "Pt", "Pt", "Pt", "Pt", "Pt", "Pt", "Pt", "Pt", "Pt", "Pt", "Pt", "Pt", "Pt", "Pt", "Pt", "Pt", "Pt", "Pt", "Pt", "Pt", "Pt", "Pt", "Pt", "Pt", "Pt", "Pt", "Pt", "Pt", "Pt", "Pt", "Pt", "Pt", "Pt", "Pt", "Pt", "Pt", "Pt", "Pt", "Pt", "Pt", "Pt", "Pt", "Pt", "Pt", "Pt", "Pt", "Pt", "Pt", "Pt", "Pt", "Pt", "Pt", "Pt", "Pt", "Pt", "Pt", "Pt", "Pt", "Pt", "Pt", "Pt", "Pt", "Pt", "Pt", "Pt", "Pt", "Pt", "Pt", "Pt", "Pt", "Pt", "Pt", "Pt", "Pt", "Pt", "Pt", "Pt", "Pt", "Pt", "Pt", "Pt", "Pt", "Pt", "Pt", "Pt", "Pt", "Pt", "Pt", "Pt", "Pt", "Pt", "Pt", "Pt", "Pt", "Pt", "Pt", "Pt"], "cell": [[11.8194, 0.0, 0.0], [0.0, 11.8194, 0.0], [0.0, 0.0, 11.8194]], "positions": [[0.0, 0.0, 0.0], [0.0, 1.9699, 1.9699], [1.9699, 0.0, 1.9699], [1.9699, 1.9699, 0.0], [0.0, 0.0, 3.9398], [0.0, 1.9699, 5.9097], [1.9699, 0.0, 5.9097], [1.9699, 1.9699, 3.9398], [0.0, 0.0, 7.8796], [0.0, 1.9699, 9.8495], [1.9699, 0.0, 9.8495], [1.9699, 1.9699, 7.8796], [0.0, 3.9398, 0.0], [0.0, 5.9097, 1.9699], [1.9699, 3.9398, 1.9699], [1.9699, 5.9097, 0.0], [0.0, 3.9398, 3.9398], [0.0, 5.9097, 5.9097], [1.9699, 3.9398, 5.9097], [1.9699, 5.9097, 3.9398], [0.0, 3.9398, 7.8796], [0.0, 5.9097, 9.8495], [1.9699, 3.9398, 9.8495], [1.9699, 5.9097, 7.8796], [0.0, 7.8796, 0.0], [0.0, 9.8495, 1.9699], [1.9699, 7.8796, 1.9699], [1.9699, 9.8495, 0.0], [0.0, 7.8796, 3.9398], [0.0, 9.8495, 5.9097], [1.9699, 7.8796, 5.9097], [1.9699, 9.8495, 3.9398], [0.0, 7.8796, 7.8796], [0.0, 9.8495, 9.8495], [1.9699, 7.8796, 9.8495], [1.9699, 9.8495, 7.8796], [3.9398, 0.0, 0.0], [3.9398, 1.9699, 1.9699], [5.9097, 0.0, 1.9699], [5.9097, 1.9699, 0.0], [3.9398, 0.0, 3.9398], [3.9398, 1.9699, 5.9097], [5.9097, 0.0, 5.9097], [5.9097, 1.9699, 3.9398], [3.9398, 0.0, 7.8796], [3.9398, 1.9699, 9.8495], [5.9097, 0.0, 9.8495], [5.9097, 1.9699, 7.8796], [3.9398, 3.9398, 0.0], [3.9398, 5.9097, 1.9699], [5.9097, 3.9398, 1.9699], [5.9097, 5.9097, 0.0], [3.9398, 3.9398, 3.9398], [3.9398, 5.9097, 5.9097], [5.9097, 3.9398, 5.9097], [5.9097, 5.9097, 3.9398], [3.9398, 3.9398, 7.8796], [3.9398, 5.9097, 9.8495], [5.9097, 3.9398, 9.8495], [5.9097, 5.9097, 7.8796], [3.9398, 7.8796, 0.0], [3.9398, 9.8495, 1.9699], [5.9097, 7.8796, 1.9699], [5.9097, 9.8495, 0.0], [3.9398, 7.8796, 3.9398], [3.9398, 9.8495, 5.9097], [5.9097, 7.8796, 5.9097], [5.9097, 9.8495, 3.9398], [3.9398, 7.8796, 7.8796], [3.9398, 9.8495, 9.8495], [5.9097, 7.8796, 9.8495], [5.9097, 9.8495, 7.8796], [7.8796, 0.0, 0.0], [7.8796, 1.9699, 1.9699], [9.8495, 0.0, 1.9699], [9.8495, 1.9699, 0.0], [7.8796, 0.0, 3.9398], [7.8796, 1.9699, 5.9097], [9.8495, 0.0, 5.9097], [9.8495, 1.9699, 3.9398], [7.8796, 0.0, 7.8796], [7.8796, 1.9699, 9.8495], [9.8495, 0.0, 9.8495], [9.8495, 1.9699, 7.8796], [7.8796, 3.9398, 0.0], [7.8796, 5.9097, 1.9699], [9.8495, 3.9398, 1.9699], [9.8495, 5.9097, 0.0], [7.8796, 3.9398, 3.9398], [7.8796, 5.9097, 5.9097], [9.8495, 3.9398, 5.9097], [9.8495, 5.9097, 3.9398], [7.8796, 3.9398, 7.8796], [7.8796, 5.9097, 9.8495], [9.8495, 3.9398, 9.8495], [9.8495, 5.9097, 7.8796], [7.8796, 7.8796, 0.0], [7.8796, 9.8495, 1.9699], [9.8495, 7.8796, 1.9699], [9.8495, 9.8495, 0.0], [7.8796, 7.8796, 3.9398], [7.8796, 9.8495, 5.9097], [9.8495, 7.8796, 5.9097], [9.8495, 9.8495, 3.9398], [7.8796, 7.8796, 7.8796], [7.8796, 9.8495, 9.8495], [9.8495, 7.8796, 9.8495], [9.8495, 9.8495, 7.8796]]}, "relaxed_by_dft_angstrom": {"symbols": ["Pt", "Pt", "Pt", "Pt", "Pt", "Pt", "Pt", "Pt", "Pt", "Pt", "Pt", "Pt", "Pt", "Pt", "Pt", "Pt", "Pt", "Pt", "Pt", "Pt", "Pt", "Pt", "Pt", "Pt", "Pt", "Pt", "Pt", "Pt", "Pt", "Pt", "Pt", "Pt", "Pt", "Pt", "Pt", "Pt", "Pt", "Pt", "Pt", "Pt", "Pt", "Pt", "Pt", "Pt", "Pt", "Pt", "Pt", "Pt", "Pt", "Pt", "Pt", "Pt", "Pt", "Pt", "Pt", "Pt", "Pt", "Pt", "Pt", "Pt", "Pt", "Pt", "Pt", "Pt", "Pt", "Pt", "Pt", "Pt", "Pt", "Pt", "Pt", "Pt", "Pt", "Pt", "Pt", "Pt", "Pt", "Pt", "Pt", "Pt", "Pt", "Pt", "Pt", "Pt", "Pt", "Pt", "Pt", "Pt", "Pt", "Pt", "Pt", "Pt", "Pt", "Pt", "Pt", "Pt", "Pt", "Pt", "Pt", "Pt", "Pt", "Pt", "Pt", "Pt", "Pt", "Pt", "Pt", "Pt"], "cell": [[11.8194, 0.0, 0.0], [0.0, 11.8194, 0.0], [0.0, 0.0, 11.8194]], "positions": [[-0.0, -0.0, -0.0], [-0.0, 1.9699, 1.9699], [1.9699, -0.0, 1.9699], [1.9699, 1.9699, -0.0], [-0.0, -0.0, 3.9398], [-0.0, 1.9699, 5.9097], [1.9699, -0.0, 5.9097], [1.9699, 1.9699, 3.9398], [-0.0, -0.0, 7.8796], [-0.0, 1.9699, 9.8495], [1.9699, -0.0, 9.8495], [1.9699, 1.9699, 7.8796], [-0.0, 3.9398, -0.0], [-0.0, 5.9097, 1.9699], [1.9699, 3.9398, 1.9699], [1.9699, 5.9097, -0.0], [-0.0, 3.9398, 3.9398], [-0.0, 5.9097, 5.9097], [1.9699, 3.9398, 5.9097], [1.9699, 5.9097, 3.9398], [-0.0, 3.9398, 7.8796], [-0.0, 5.9097, 9.8495], [1.9699, 3.9398, 9.8495], [1.9699, 5.9097, 7.8796], [-0.0, 7.8796, -0.0], [-0.0, 9.8495, 1.9699], [1.9699, 7.8796, 1.9699], [1.9699, 9.8495, -0.0], [-0.0, 7.8796, 3.9398], [-0.0, 9.8495, 5.9097], [1.9699, 7.8796, 5.9097], [1.9699, 9.8495, 3.9398], [-0.0, 7.8796, 7.8796], [-0.0, 9.8495, 9.8495], [1.9699, 7.8796, 9.8495], [1.9699, 9.8495, 7.8796], [3.9398, -0.0, -0.0], [3.9398, 1.9699, 1.9699], [5.9097, -0.0, 1.9699], [5.9097, 1.9699, -0.0], [3.9398, -0.0, 3.9398], [3.9398, 1.9699, 5.9097], [5.9097, -0.0, 5.9097], [5.9097, 1.9699, 3.9398], [3.9398, -0.0, 7.8796], [3.9398, 1.9699, 9.8495], [5.9097, -0.0, 9.8495], [5.9097, 1.9699, 7.8796], [3.9398, 3.9398, -0.0], [3.9398, 5.9097, 1.9699], [5.9097, 3.9398, 1.9699], [5.9097, 5.9097, -0.0], [3.9398, 3.9398, 3.9398], [3.9398, 5.9097, 5.9097], [5.9097, 3.9398, 5.9097], [5.9097, 5.9097, 3.9398], [3.9398, 3.9398, 7.8796], [3.9398, 5.9097, 9.8495], [5.9097, 3.9398, 9.8495], [5.9097, 5.9097, 7.8796], [3.9398, 7.8796, -0.0], [3.9398, 9.8495, 1.9699], [5.9097, 7.8796, 1.9699], [5.9097, 9.8495, -0.0], [3.9398, 7.8796, 3.9398], [3.9398, 9.8495, 5.9097], [5.9097, 7.8796, 5.9097], [5.9097, 9.8495, 3.9398], [3.9398, 7.8796, 7.8796], [3.9398, 9.8495, 9.8495], [5.9097, 7.8796, 9.8495], [5.9097, 9.8495, 7.8796], [7.8796, -0.0, -0.0], [7.8796, 1.9699, 1.9699], [9.8495, -0.0, 1.9699], [9.8495, 1.9699, -0.0], [7.8796, -0.0, 3.9398], [7.8796, 1.9699, 5.9097], [9.8495, -0.0, 5.9097], [9.8495, 1.9699, 3.9398], [7.8796, -0.0, 7.8796], [7.8796, 1.9699, 9.8495], [9.8495, -0.0, 9.8495], [9.8495, 1.9699, 7.8796], [7.8796, 3.9398, -0.0], [7.8796, 5.9097, 1.9699], [9.8495, 3.9398, 1.9699], [9.8495, 5.9097, -0.0], [7.8796, 3.9398, 3.9398], [7.8796, 5.9097, 5.9097], [9.8495, 3.9398, 5.9097], [9.8495, 5.9097, 3.9398], [7.8796, 3.9398, 7.8796], [7.8796, 5.9097, 9.8495], [9.8495, 3.9398, 9.8495], [9.8495, 5.9097, 7.8796], [7.8796, 7.8796, -0.0], [7.8796, 9.8495, 1.9699], [9.8495, 7.8796, 1.9699], [9.8495, 9.8495, -0.0], [7.8796, 7.8796, 3.9398], [7.8796, 9.8495, 5.9097], [9.8495, 7.8796, 5.9097], [9.8495, 9.8495, 3.9398], [7.8796, 7.8796, 7.8796], [7.8796, 9.8495, 9.8495], [9.8495, 7.8796, 9.8495], [9.8495, 9.8495, 7.8796]]}}, {"cell": "grain with one Nb", "site": "in place of one Pt, 12 neighbours at 2.75 Å and the next at 3.96", "energy_from_the_grain_eV": 0.0, "k_mesh": [6, 6, 6], "energy_eV": -1346003.0986446843, "stress_GPa": [[-0.5129, -0.0, -0.0], [-0.0, -0.5129, -0.0], [-0.0, -0.0, -0.5129]], "total_site_moment_bohr_magnetons": 0.0, "start_made_by": "relaxation in the learned potential PET-OMat", "start_angstrom": {"symbols": ["Nb", "Pt", "Pt", "Pt", "Pt", "Pt", "Pt", "Pt", "Pt", "Pt", "Pt", "Pt", "Pt", "Pt", "Pt", "Pt", "Pt", "Pt", "Pt", "Pt", "Pt", "Pt", "Pt", "Pt", "Pt", "Pt", "Pt", "Pt", "Pt", "Pt", "Pt", "Pt", "Pt", "Pt", "Pt", "Pt", "Pt", "Pt", "Pt", "Pt", "Pt", "Pt", "Pt", "Pt", "Pt", "Pt", "Pt", "Pt", "Pt", "Pt", "Pt", "Pt", "Pt", "Pt", "Pt", "Pt", "Pt", "Pt", "Pt", "Pt", "Pt", "Pt", "Pt", "Pt", "Pt", "Pt", "Pt", "Pt", "Pt", "Pt", "Pt", "Pt", "Pt", "Pt", "Pt", "Pt", "Pt", "Pt", "Pt", "Pt", "Pt", "Pt", "Pt", "Pt", "Pt", "Pt", "Pt", "Pt", "Pt", "Pt", "Pt", "Pt", "Pt", "Pt", "Pt", "Pt", "Pt", "Pt", "Pt", "Pt", "Pt", "Pt", "Pt", "Pt", "Pt", "Pt", "Pt", "Pt"], "cell": [[11.8194, 0.0, 0.0], [0.0, 11.8194, 0.0], [0.0, 0.0, 11.8194]], "positions": [[0.001142, 0.002503, 0.005775], [0.001142, 1.950253, 1.953525], [1.948891, 0.002503, 1.953525], [1.948891, 1.950253, 0.005775], [0.001142, 0.002503, 3.953524], [0.001142, 1.977426, 5.915475], [1.976064, 0.002503, 5.915475], [1.965364, 1.966725, 3.938315], [0.001142, 0.002503, 7.877426], [0.001142, 1.950253, 9.877425], [1.948891, 0.002503, 9.877425], [1.965364, 1.966725, 7.892635], [0.001142, 3.950252, 0.005775], [0.001142, 5.912203, 1.980698], [1.965364, 3.935043, 1.969997], [1.976064, 5.912203, 0.005775], [0.001142, 3.949671, 3.952943], [0.001142, 5.912203, 5.915475], [1.97201, 3.940706, 5.915475], [1.97201, 5.912203, 3.943978], [0.001142, 3.949671, 7.878007], [0.001142, 5.912203, 9.850252], [1.965364, 3.935043, 9.860953], [1.97201, 5.912203, 7.886972], [0.001142, 7.874154, 0.005775], [0.001142, 9.874153, 1.953525], [1.965364, 7.889363, 1.969997], [1.948891, 9.874153, 0.005775], [0.001142, 7.874735, 3.952943], [0.001142, 9.84698, 5.915475], [1.97201, 7.8837, 5.915475], [1.965364, 9.857681, 3.938315], [0.001142, 7.874735, 7.878007], [0.001142, 9.874153, 9.877425], [1.965364, 7.889363, 9.860953], [1.965364, 9.857681, 7.892635], [3.948891, 0.002503, 0.005775], [3.933682, 1.966725, 1.969997], [5.910842, 0.002503, 1.980698], [5.910842, 1.977426, 0.005775], [3.948309, 0.002503, 3.952943], [3.939345, 1.973371, 5.915475], [5.910842, 0.002503, 5.915475], [5.910842, 1.973371, 3.943978], [3.948309, 0.002503, 7.878007], [3.933682, 1.966725, 9.860953], [5.910842, 0.002503, 9.850252], [5.910842, 1.973371, 7.886972], [3.948309, 3.949671, 0.005775], [3.939345, 5.912203, 1.976643], [5.910842, 3.940706, 1.976643], [5.910842, 5.912203, 0.005775], [3.93681, 3.938172, 3.941444], [3.940456, 5.912203, 5.915475], [5.910842, 3.941818, 5.915475], [5.910842, 5.912203, 3.94509], [3.93681, 3.938172, 7.889506], [3.939345, 5.912203, 9.854307], [5.910842, 3.940706, 9.854307], [5.910842, 5.912203, 7.885861], [3.948309, 7.874735, 0.005775], [3.933682, 9.857681, 1.969997], [5.910842, 7.8837, 1.976643], [5.910842, 9.84698, 0.005775], [3.93681, 7.886234, 3.941444], [3.939345, 9.851035, 5.915475], [5.910842, 7.882589, 5.915475], [5.910842, 9.851035, 3.943978], [3.93681, 7.886234, 7.889506], [3.933682, 9.857681, 9.860953], [5.910842, 7.8837, 9.854307], [5.910842, 9.851035, 7.886972], [7.872793, 0.002503, 0.005775], [7.888002, 1.966725, 1.969997], [9.872792, 0.002503, 1.953525], [9.872792, 1.950253, 0.005775], [7.873374, 0.002503, 3.952943], [7.882338, 1.973371, 5.915475], [9.845619, 0.002503, 5.915475], [9.85632, 1.966725, 3.938315], [7.873374, 0.002503, 7.878007], [7.888002, 1.966725, 9.860953], [9.872792, 0.002503, 9.877425], [9.85632, 1.966725, 7.892635], [7.873374, 3.949671, 0.005775], [7.882338, 5.912203, 1.976643], [9.85632, 3.935043, 1.969997], [9.845619, 5.912203, 0.005775], [7.884873, 3.938172, 3.941444], [7.881227, 5.912203, 5.915475], [9.849674, 3.940706, 5.915475], [9.849674, 5.912203, 3.943978], [7.884873, 3.938172, 7.889506], [7.882338, 5.912203, 9.854307], [9.85632, 3.935043, 9.860953], [9.849674, 5.912203, 7.886972], [7.873374, 7.874735, 0.005775], [7.888002, 9.857681, 1.969997], [9.85632, 7.889363, 1.969997], [9.872792, 9.874153, 0.005775], [7.884873, 7.886234, 3.941444], [7.882338, 9.851035, 5.915475], [9.849674, 7.8837, 5.915475], [9.85632, 9.857681, 3.938315], [7.884873, 7.886234, 7.889506], [7.888002, 9.857681, 9.860953], [9.85632, 7.889363, 9.860953], [9.85632, 9.857681, 7.892635]]}, "relaxed_by_dft_angstrom": {"symbols": ["Nb", "Pt", "Pt", "Pt", "Pt", "Pt", "Pt", "Pt", "Pt", "Pt", "Pt", "Pt", "Pt", "Pt", "Pt", "Pt", "Pt", "Pt", "Pt", "Pt", "Pt", "Pt", "Pt", "Pt", "Pt", "Pt", "Pt", "Pt", "Pt", "Pt", "Pt", "Pt", "Pt", "Pt", "Pt", "Pt", "Pt", "Pt", "Pt", "Pt", "Pt", "Pt", "Pt", "Pt", "Pt", "Pt", "Pt", "Pt", "Pt", "Pt", "Pt", "Pt", "Pt", "Pt", "Pt", "Pt", "Pt", "Pt", "Pt", "Pt", "Pt", "Pt", "Pt", "Pt", "Pt", "Pt", "Pt", "Pt", "Pt", "Pt", "Pt", "Pt", "Pt", "Pt", "Pt", "Pt", "Pt", "Pt", "Pt", "Pt", "Pt", "Pt", "Pt", "Pt", "Pt", "Pt", "Pt", "Pt", "Pt", "Pt", "Pt", "Pt", "Pt", "Pt", "Pt", "Pt", "Pt", "Pt", "Pt", "Pt", "Pt", "Pt", "Pt", "Pt", "Pt", "Pt", "Pt", "Pt"], "cell": [[11.8194, 0.0, 0.0], [0.0, 11.8194, 0.0], [0.0, 0.0, 11.8194]], "positions": [[0.001142, 0.002503, 0.005775], [0.001142, 1.949202, 1.952474], [1.947841, 0.002503, 1.952474], [1.947841, 1.949202, 0.005775], [0.001142, 0.002503, 3.96552], [0.001142, 1.979892, 5.915475], [1.978531, 0.002503, 5.915475], [1.965088, 1.96645, 3.937989], [0.001142, 0.002503, 7.86543], [0.001142, 1.949202, 9.878476], [1.947841, 0.002503, 9.878476], [1.965088, 1.96645, 7.892961], [0.001142, 3.962248, 0.005775], [0.001142, 5.912203, 1.983164], [1.965088, 3.934717, 1.969722], [1.978531, 5.912203, 0.005775], [0.001142, 3.950238, 3.95351], [0.001142, 5.912203, 5.915475], [1.973157, 3.940839, 5.915475], [1.973157, 5.912203, 3.944111], [0.001142, 3.950238, 7.87744], [0.001142, 5.912203, 9.847786], [1.965088, 3.934717, 9.861228], [1.973157, 5.912203, 7.886839], [0.001142, 7.862158, 0.005775], [0.001142, 9.875204, 1.952474], [1.965088, 7.889689, 1.969722], [1.947841, 9.875204, 0.005775], [0.001142, 7.874168, 3.95351], [0.001142, 9.844514, 5.915475], [1.973157, 7.883567, 5.915475], [1.965088, 9.857956, 3.937989], [0.001142, 7.874168, 7.87744], [0.001142, 9.875204, 9.878476], [1.965088, 7.889689, 9.861228], [1.965088, 9.857956, 7.892961], [3.960887, 0.002503, 0.005775], [3.933356, 1.96645, 1.969722], [5.910842, 0.002503, 1.983164], [5.910842, 1.979892, 0.005775], [3.948877, 0.002503, 3.95351], [3.939478, 1.974518, 5.915475], [5.910842, 0.002503, 5.915475], [5.910842, 1.974518, 3.944111], [3.948877, 0.002503, 7.87744], [3.933356, 1.96645, 9.861228], [5.910842, 0.002503, 9.847786], [5.910842, 1.974518, 7.886839], [3.948877, 3.950238, 0.005775], [3.939478, 5.912203, 1.97779], [5.910842, 3.940839, 1.97779], [5.910842, 5.912203, 0.005775], [3.936343, 3.937704, 3.940976], [3.940323, 5.912203, 5.915475], [5.910842, 3.941684, 5.915475], [5.910842, 5.912203, 3.944956], [3.936343, 3.937704, 7.889974], [3.939478, 5.912203, 9.85316], [5.910842, 3.940839, 9.85316], [5.910842, 5.912203, 7.885994], [3.948877, 7.874168, 0.005775], [3.933356, 9.857956, 1.969722], [5.910842, 7.883567, 1.97779], [5.910842, 9.844514, 0.005775], [3.936343, 7.886702, 3.940976], [3.939478, 9.849888, 5.915475], [5.910842, 7.882722, 5.915475], [5.910842, 9.849888, 3.944111], [3.936343, 7.886702, 7.889974], [3.933356, 9.857956, 9.861228], [5.910842, 7.883567, 9.85316], [5.910842, 9.849888, 7.886839], [7.860797, 0.002503, 0.005775], [7.888328, 1.96645, 1.969722], [9.873843, 0.002503, 1.952474], [9.873843, 1.949202, 0.005775], [7.872807, 0.002503, 3.95351], [7.882206, 1.974518, 5.915475], [9.843152, 0.002503, 5.915475], [9.856595, 1.96645, 3.937989], [7.872807, 0.002503, 7.87744], [7.888328, 1.96645, 9.861228], [9.873843, 0.002503, 9.878476], [9.856595, 1.96645, 7.892961], [7.872807, 3.950238, 0.005775], [7.882206, 5.912203, 1.97779], [9.856595, 3.934717, 1.969722], [9.843152, 5.912203, 0.005775], [7.885341, 3.937704, 3.940976], [7.881361, 5.912203, 5.915475], [9.848527, 3.940839, 5.915475], [9.848527, 5.912203, 3.944111], [7.885341, 3.937704, 7.889974], [7.882206, 5.912203, 9.85316], [9.856595, 3.934717, 9.861228], [9.848527, 5.912203, 7.886839], [7.872807, 7.874168, 0.005775], [7.888328, 9.857956, 1.969722], [9.856595, 7.889689, 1.969722], [9.873843, 9.875204, 0.005775], [7.885341, 7.886702, 3.940976], [7.882206, 9.849888, 5.915475], [9.848527, 7.883567, 5.915475], [9.856595, 9.857956, 3.937989], [7.885341, 7.886702, 7.889974], [7.888328, 9.857956, 9.861228], [9.856595, 7.889689, 9.861228], [9.856595, 9.857956, 7.892961]]}}, {"cell": "clean Σ5(210) tilt boundary", "k_mesh": [4, 4, 2], "energy_eV": -1103228.8338448205, "stress_GPa": [[5.284, 0.005, -0.0001], [0.005, 3.7323, -0.0756], [-0.0001, -0.0756, -1.5503]], "total_site_moment_bohr_magnetons": 0.0, "start_made_by": "relaxation in the learned potential PET-OMat", "start_angstrom": {"symbols": ["Pt", "Pt", "Pt", "Pt", "Pt", "Pt", "Pt", "Pt", "Pt", "Pt", "Pt", "Pt", "Pt", "Pt", "Pt", "Pt", "Pt", "Pt", "Pt", "Pt", "Pt", "Pt", "Pt", "Pt", "Pt", "Pt", "Pt", "Pt", "Pt", "Pt", "Pt", "Pt", "Pt", "Pt", "Pt", "Pt", "Pt", "Pt", "Pt", "Pt", "Pt", "Pt", "Pt", "Pt", "Pt", "Pt", "Pt", "Pt", "Pt", "Pt", "Pt", "Pt", "Pt", "Pt", "Pt", "Pt", "Pt", "Pt", "Pt", "Pt", "Pt", "Pt", "Pt", "Pt", "Pt", "Pt", "Pt", "Pt", "Pt", "Pt", "Pt", "Pt", "Pt", "Pt", "Pt", "Pt", "Pt", "Pt", "Pt", "Pt", "Pt", "Pt", "Pt", "Pt", "Pt", "Pt", "Pt", "Pt"], "cell": [[7.8796, 0.0, 0.0], [0.0, 8.809661, 0.0], [1.9699, 1.321449, 20.163874]], "positions": [[4.420425, 8.940608, 15.567156], [6.389138, 1.971275, 16.802819], [4.419363, 3.713237, 17.410833], [4.419332, 9.838997, 18.395701], [6.389177, 2.865525, 19.31274], [0.479443, 7.724606, 0.01131], [2.449308, 0.690646, 0.873755], [4.419154, 2.526835, 1.790793], [4.419123, 8.652595, 2.775661], [2.449347, 1.584896, 3.383676], [2.44816, 7.830054, 4.619339], [2.450258, 1.742711, 14.331318], [4.420389, 3.486267, 13.748027], [2.449947, 5.22453, 12.743186], [2.449637, 2.652631, 11.829232], [4.419395, 4.417099, 10.988842], [8.359043, 1.778086, 10.093247], [2.449191, 3.543902, 9.197652], [4.418948, 5.308371, 8.357262], [4.418639, 2.736472, 7.443308], [2.448196, 4.474734, 6.438467], [2.448428, 1.81346, 5.855177], [6.390325, 4.535777, 15.567156], [8.359038, 6.376106, 16.802819], [6.389263, 8.118067, 17.410833], [6.389232, 5.434167, 18.395701], [8.359077, 7.270356, 19.31274], [2.449343, 3.319776, 0.01131], [4.419208, 5.095476, 0.873755], [6.389054, 6.931665, 1.790793], [6.389023, 4.247765, 2.775661], [4.419247, 5.989726, 3.383676], [4.41806, 3.425224, 4.619339], [4.420158, 6.147541, 14.331318], [6.390289, 7.891098, 13.748027], [4.419847, 9.62936, 12.743186], [4.419537, 7.057461, 11.829232], [6.389295, 8.82193, 10.988842], [2.449343, 6.182916, 10.093247], [4.419091, 7.948732, 9.197652], [6.388848, 0.90354, 8.357262], [6.388539, 7.141302, 7.443308], [4.418096, 8.879565, 6.438467], [4.418328, 6.21829, 5.855177], [8.360225, 8.940608, 15.567156], [2.449338, 1.971275, 16.802819], [8.359163, 3.713237, 17.410833], [8.359132, 9.838997, 18.395701], [2.449377, 2.865525, 19.31274], [4.419243, 7.724606, 0.01131], [6.389108, 0.690646, 0.873755], [0.479354, 2.526835, 1.790793], [0.479323, 8.652595, 2.775661], [6.389147, 1.584896, 3.383676], [6.38796, 7.830054, 4.619339], [6.390058, 1.742711, 14.331318], [8.360189, 3.486267, 13.748027], [6.389747, 5.22453, 12.743186], [6.389437, 2.652631, 11.829232], [8.359195, 4.417099, 10.988842], [4.419243, 1.778086, 10.093247], [6.388991, 3.543902, 9.197652], [8.358748, 5.308371, 8.357262], [8.358439, 2.736472, 7.443308], [6.387996, 4.474734, 6.438467], [6.388228, 1.81346, 5.855177], [2.450525, 4.535777, 15.567156], [4.419238, 6.376106, 16.802819], [2.449463, 8.118067, 17.410833], [2.449432, 5.434167, 18.395701], [4.419277, 7.270356, 19.31274], [6.389143, 3.319776, 0.01131], [0.479408, 5.095476, 0.873755], [2.449254, 6.931665, 1.790793], [2.449223, 4.247765, 2.775661], [0.479447, 5.989726, 3.383676], [0.47826, 3.425224, 4.619339], [8.359958, 6.147541, 14.331318], [2.450489, 7.891098, 13.748027], [8.359647, 9.62936, 12.743186], [8.359337, 7.057461, 11.829232], [2.449495, 8.82193, 10.988842], [6.389143, 6.182916, 10.093247], [8.358891, 7.948732, 9.197652], [2.449048, 0.90354, 8.357262], [2.448739, 7.141302, 7.443308], [8.357896, 8.879565, 6.438467], [8.358128, 6.21829, 5.855177]]}, "relaxed_by_dft_angstrom": {"symbols": ["Pt", "Pt", "Pt", "Pt", "Pt", "Pt", "Pt", "Pt", "Pt", "Pt", "Pt", "Pt", "Pt", "Pt", "Pt", "Pt", "Pt", "Pt", "Pt", "Pt", "Pt", "Pt", "Pt", "Pt", "Pt", "Pt", "Pt", "Pt", "Pt", "Pt", "Pt", "Pt", "Pt", "Pt", "Pt", "Pt", "Pt", "Pt", "Pt", "Pt", "Pt", "Pt", "Pt", "Pt", "Pt", "Pt", "Pt", "Pt", "Pt", "Pt", "Pt", "Pt", "Pt", "Pt", "Pt", "Pt", "Pt", "Pt", "Pt", "Pt", "Pt", "Pt", "Pt", "Pt", "Pt", "Pt", "Pt", "Pt", "Pt", "Pt", "Pt", "Pt", "Pt", "Pt", "Pt", "Pt", "Pt", "Pt", "Pt", "Pt", "Pt", "Pt", "Pt", "Pt", "Pt", "Pt", "Pt", "Pt"], "cell": [[7.8796, 0.0, 0.0], [0.0, 8.809661, 0.0], [1.9699, 1.321449, 20.163874]], "positions": [[4.418885, 8.900562, 15.565268], [6.38922, 1.964491, 16.80086], [4.419169, 3.714616, 17.413106], [4.419176, 9.846449, 18.402788], [6.389084, 2.867283, 19.309547], [0.479443, 7.724607, 0.01131], [2.449401, 0.688888, 0.876948], [4.41931, 2.519383, 1.783707], [4.419316, 8.651215, 2.773388], [2.449265, 1.59168, 3.385634], [2.449701, 7.8701, 4.621226], [2.449333, 1.714236, 14.336395], [4.419274, 3.464528, 13.737968], [2.449259, 5.21137, 12.732208], [2.449268, 2.638514, 11.83629], [4.41917, 4.408812, 10.97956], [8.359043, 1.778085, 10.093247], [2.449416, 3.552189, 9.206934], [4.419317, 5.322488, 8.350204], [4.419327, 2.749631, 7.454286], [2.449311, 4.496473, 6.448527], [2.449353, 1.841935, 5.8501], [6.388785, 4.495732, 15.565268], [8.35912, 6.369321, 16.80086], [6.389069, 8.119447, 17.413106], [6.389076, 5.441619, 18.402788], [8.358984, 7.272113, 19.309547], [2.449343, 3.319776, 0.01131], [4.419301, 5.093718, 0.876948], [6.38921, 6.924213, 1.783707], [6.389216, 4.246385, 2.773388], [4.419165, 5.99651, 3.385634], [4.419601, 3.465269, 4.621226], [4.419233, 6.119067, 14.336395], [6.389174, 7.869359, 13.737968], [4.419159, 9.616201, 12.732208], [4.419168, 7.043344, 11.83629], [6.38907, 8.813643, 10.97956], [2.449343, 6.182916, 10.093247], [4.419316, 7.95702, 9.206934], [6.389217, 0.917657, 8.350204], [6.389227, 7.154462, 7.454286], [4.419211, 8.901304, 6.448527], [4.419253, 6.246765, 5.8501], [8.358685, 8.900562, 15.565268], [2.44942, 1.964491, 16.80086], [8.358969, 3.714616, 17.413106], [8.358976, 9.846449, 18.402788], [2.449284, 2.867283, 19.309547], [4.419243, 7.724607, 0.01131], [6.389201, 0.688888, 0.876948], [0.47951, 2.519383, 1.783707], [0.479516, 8.651215, 2.773388], [6.389065, 1.59168, 3.385634], [6.389501, 7.8701, 4.621226], [6.389133, 1.714236, 14.336395], [8.359074, 3.464528, 13.737968], [6.389059, 5.21137, 12.732208], [6.389068, 2.638514, 11.83629], [8.35897, 4.408812, 10.97956], [4.419243, 1.778085, 10.093247], [6.389216, 3.552189, 9.206934], [8.359117, 5.322488, 8.350204], [8.359127, 2.749631, 7.454286], [6.389111, 4.496473, 6.448527], [6.389153, 1.841935, 5.8501], [2.448985, 4.495732, 15.565268], [4.41932, 6.369321, 16.80086], [2.449269, 8.119447, 17.413106], [2.449276, 5.441619, 18.402788], [4.419184, 7.272113, 19.309547], [6.389143, 3.319776, 0.01131], [0.479501, 5.093718, 0.876948], [2.44941, 6.924213, 1.783707], [2.449416, 4.246385, 2.773388], [0.479365, 5.99651, 3.385634], [0.479801, 3.465269, 4.621226], [8.359033, 6.119067, 14.336395], [2.449374, 7.869359, 13.737968], [8.358959, 9.616201, 12.732208], [8.358968, 7.043344, 11.83629], [2.44927, 8.813643, 10.97956], [6.389143, 6.182916, 10.093247], [8.359116, 7.95702, 9.206934], [2.449417, 0.917657, 8.350204], [2.449427, 7.154462, 7.454286], [8.359011, 8.901304, 6.448527], [8.359053, 6.246765, 5.8501]]}}, {"cell": "Σ5(210) tilt boundary with one Nb", "site": "in place of one Pt, 0.1 Å from site 8, 12 neighbours at 2.66–2.81 Å and the next at 3.94", "energy_from_the_grain_eV": -0.078, "k_mesh": [4, 4, 2], "energy_eV": -1095259.2048022994, "stress_GPa": [[4.7659, -0.0037, 0.0016], [-0.0037, 3.0727, -0.1115], [0.0016, -0.1115, -1.5045]], "total_site_moment_bohr_magnetons": 0.0, "start_made_by": "relaxation in the learned potential PET-OMat", "start_angstrom": {"symbols": ["Pt", "Pt", "Pt", "Pt", "Pt", "Pt", "Pt", "Pt", "Pt", "Pt", "Pt", "Pt", "Pt", "Pt", "Nb", "Pt", "Pt", "Pt", "Pt", "Pt", "Pt", "Pt", "Pt", "Pt", "Pt", "Pt", "Pt", "Pt", "Pt", "Pt", "Pt", "Pt", "Pt", "Pt", "Pt", "Pt", "Pt", "Pt", "Pt", "Pt", "Pt", "Pt", "Pt", "Pt", "Pt", "Pt", "Pt", "Pt", "Pt", "Pt", "Pt", "Pt", "Pt", "Pt", "Pt", "Pt", "Pt", "Pt", "Pt", "Pt", "Pt", "Pt", "Pt", "Pt", "Pt", "Pt", "Pt", "Pt", "Pt", "Pt", "Pt", "Pt", "Pt", "Pt", "Pt", "Pt", "Pt", "Pt", "Pt", "Pt", "Pt", "Pt", "Pt", "Pt", "Pt", "Pt", "Pt", "Pt"], "cell": [[7.8796, 0.0, 0.0], [0.0, 8.809661, 0.0], [1.9699, 1.321449, 20.163874]], "positions": [[4.44481, 8.873619, 15.535992], [6.392888, 2.081496, 16.783975], [4.436888, 3.839139, 17.430822], [4.420224, 9.955804, 18.38445], [6.394727, 2.96899, 19.305332], [0.48336, 7.826762, 0.000556], [2.462382, 0.781418, 0.872154], [4.422245, 2.621124, 1.78604], [4.426999, 8.756811, 2.770157], [2.453303, 1.685174, 3.376658], [2.450424, 7.866651, 4.615439], [2.444752, 1.546246, 14.388167], [4.372752, 3.356938, 13.739385], [2.446375, 5.101538, 12.726363], [2.445936, 2.561011, 11.861353], [4.394539, 4.303983, 11.007979], [8.380547, 1.707734, 10.12577], [2.446216, 3.451606, 9.246252], [4.419817, 5.242834, 8.37539], [4.417778, 2.656584, 7.470729], [2.446718, 4.412689, 6.474754], [2.446529, 1.778182, 5.843534], [6.387362, 4.598001, 15.620218], [8.383053, 6.478034, 16.798475], [6.391778, 8.232485, 17.416086], [6.392749, 5.562881, 18.413526], [8.368057, 7.378388, 19.307285], [2.455171, 3.422526, 0.026153], [4.423277, 5.193667, 0.88285], [6.39383, 7.020071, 1.77893], [6.390415, 4.357789, 2.792979], [4.418221, 6.110203, 3.386458], [4.424386, 3.479972, 4.634405], [4.409754, 6.021429, 14.343774], [6.386387, 7.766004, 13.740765], [4.391832, 9.566771, 12.718866], [4.412145, 6.966415, 11.841584], [6.385524, 8.74322, 10.977601], [2.446116, 6.091222, 10.095726], [4.400336, 7.89756, 9.205531], [6.38549, 0.833536, 8.340451], [6.386617, 7.081563, 7.460947], [4.401631, 8.80703, 6.427454], [4.425339, 6.141749, 5.859558], [8.327489, 8.871742, 15.534893], [2.456619, 2.138802, 16.816115], [8.348454, 3.837577, 17.429533], [8.365972, 9.955652, 18.38261], [2.452911, 2.973563, 19.334698], [4.423606, 7.821373, -2.5e-05], [6.385293, 0.780483, 0.872963], [0.483757, 2.619912, 1.789529], [0.478576, 8.757195, 2.768688], [6.393065, 1.699154, 3.378164], [6.388325, 7.872592, 4.626731], [6.385698, 1.626666, 14.339866], [8.398889, 3.358015, 13.740659], [6.38636, 5.123199, 12.740512], [6.386363, 2.560365, 11.857257], [8.377961, 4.303914, 11.00851], [4.390471, 1.707953, 10.126603], [6.386008, 3.467697, 9.242206], [8.353121, 5.242476, 8.375111], [8.354836, 2.656381, 7.470645], [6.387089, 4.397422, 6.498081], [6.386801, 1.745892, 5.849557], [2.446752, 4.544592, 15.584425], [4.403387, 6.478903, 16.79782], [2.451638, 8.262224, 17.391254], [2.452833, 5.547655, 18.420057], [4.418031, 7.377927, 19.3069], [6.391589, 3.423097, 0.026395], [0.483405, 5.193208, 0.886274], [2.451375, 7.021611, 1.774995], [2.453792, 4.350141, 2.794079], [0.487259, 6.109069, 3.388071], [0.473456, 3.479806, 4.631862], [8.363187, 6.02241, 14.343956], [2.446763, 7.772674, 13.736198], [8.37987, 9.566904, 12.718646], [8.359911, 6.9664, 11.841641], [2.445792, 8.754586, 10.990173], [6.386564, 6.131094, 10.098915], [8.37086, 7.897527, 9.205713], [2.445749, 0.839825, 8.338403], [2.446822, 7.065437, 7.450636], [8.372067, 8.807102, 6.426908], [8.348265, 6.142389, 5.860105]]}, "relaxed_by_dft_angstrom": {"symbols": ["Pt", "Pt", "Pt", "Pt", "Pt", "Pt", "Pt", "Pt", "Pt", "Pt", "Pt", "Pt", "Pt", "Pt", "Nb", "Pt", "Pt", "Pt", "Pt", "Pt", "Pt", "Pt", "Pt", "Pt", "Pt", "Pt", "Pt", "Pt", "Pt", "Pt", "Pt", "Pt", "Pt", "Pt", "Pt", "Pt", "Pt", "Pt", "Pt", "Pt", "Pt", "Pt", "Pt", "Pt", "Pt", "Pt", "Pt", "Pt", "Pt", "Pt", "Pt", "Pt", "Pt", "Pt", "Pt", "Pt", "Pt", "Pt", "Pt", "Pt", "Pt", "Pt", "Pt", "Pt", "Pt", "Pt", "Pt", "Pt", "Pt", "Pt", "Pt", "Pt", "Pt", "Pt", "Pt", "Pt", "Pt", "Pt", "Pt", "Pt", "Pt", "Pt", "Pt", "Pt", "Pt", "Pt", "Pt", "Pt"], "cell": [[7.8796, 0.0, 0.0], [0.0, 8.809661, 0.0], [1.9699, 1.321449, 20.163874]], "positions": [[4.435772, 8.866283, 15.524736], [6.392385, 2.089809, 16.780815], [4.426908, 3.825917, 17.427564], [4.421266, 9.944798, 18.377148], [6.393007, 2.963298, 19.305981], [0.482022, 7.825057, -0.003499], [2.457993, 0.785543, 0.869183], [4.423116, 2.625073, 1.782413], [4.42517, 8.764863, 2.759799], [2.454282, 1.70089, 3.373736], [2.451027, 7.875639, 4.606387], [2.447279, 1.562677, 14.375166], [4.391012, 3.359501, 13.749821], [2.44715, 5.0861, 12.739603], [2.447158, 2.565076, 11.875727], [4.393008, 4.304241, 11.020559], [8.380913, 1.708365, 10.124659], [2.446418, 3.447153, 9.257788], [4.418631, 5.244183, 8.389186], [4.415122, 2.655399, 7.47188], [2.446283, 4.398148, 6.481939], [2.446831, 1.762104, 5.841154], [6.389322, 4.617668, 15.624031], [8.366387, 6.47041, 16.807851], [6.391471, 8.234283, 17.407695], [6.391455, 5.553038, 18.419338], [8.364385, 7.374732, 19.312027], [2.453328, 3.422825, 0.021023], [4.423163, 5.19713, 0.891476], [6.393557, 7.025114, 1.777037], [6.390069, 4.365023, 2.790662], [4.416966, 6.125035, 3.395237], [4.427891, 3.496095, 4.633011], [4.396002, 6.027502, 14.34746], [6.387024, 7.756087, 13.719615], [4.389907, 9.574522, 12.719483], [4.408273, 6.972816, 11.835477], [6.386412, 8.751801, 10.973685], [2.446418, 6.099303, 10.102007], [4.400242, 7.901144, 9.196445], [6.386868, 0.836689, 8.336366], [6.386756, 7.076117, 7.462359], [4.409194, 8.796307, 6.412996], [4.422409, 6.126895, 5.872136], [8.340496, 8.863722, 15.523178], [2.452841, 2.110931, 16.810066], [8.355993, 3.825716, 17.428227], [8.36299, 9.945522, 18.37798], [2.451265, 2.966643, 19.331279], [4.422664, 7.820677, -0.005432], [6.386854, 0.784693, 0.873216], [0.481696, 2.622863, 1.786442], [0.478952, 8.765946, 2.763641], [6.39071, 1.705908, 3.382635], [6.388211, 7.873219, 4.618561], [6.386824, 1.604306, 14.340271], [8.383317, 3.359467, 13.750046], [6.386821, 5.130823, 12.753434], [6.386671, 2.570242, 11.859831], [8.379701, 4.304338, 11.020916], [4.392159, 1.708326, 10.124034], [6.386654, 3.472648, 9.246633], [8.354179, 5.244124, 8.38892], [8.358448, 2.655205, 7.47174], [6.387778, 4.391933, 6.506099], [6.386547, 1.748549, 5.854874], [2.448961, 4.540998, 15.593004], [4.417585, 6.471745, 16.807383], [2.450544, 8.240668, 17.391355], [2.452654, 5.543027, 18.417118], [4.419514, 7.373367, 19.312085], [6.391327, 3.423412, 0.021329], [0.481764, 5.197825, 0.891747], [2.450691, 7.02601, 1.771641], [2.453111, 4.358969, 2.790901], [0.487229, 6.122427, 3.395577], [0.471099, 3.49281, 4.628877], [8.378541, 6.027642, 14.347334], [2.447549, 7.775329, 13.725959], [8.383864, 9.574645, 12.7198], [8.364896, 6.972908, 11.835508], [2.446613, 8.763937, 10.980676], [6.386769, 6.13253, 10.110566], [8.372824, 7.901518, 9.196006], [2.446588, 0.835019, 8.32357], [2.446729, 7.063535, 7.448136], [8.365179, 8.796655, 6.411405], [8.350654, 6.128025, 5.871469]]}}, {"cell": "Σ5(210) tilt boundary with one Nb", "site": "in place of one Pt, 0.1 Å from site 6, 12 neighbours at 2.67–2.83 Å and the next at 3.85", "energy_from_the_grain_eV": -0.063, "k_mesh": [4, 4, 2], "energy_eV": -1095259.1897987127, "stress_GPa": [[4.7662, 0.0025, -0.0047], [0.0025, 3.2483, -0.1259], [-0.0047, -0.1259, -1.7015]], "total_site_moment_bohr_magnetons": 0.0, "start_made_by": "relaxation in the learned potential PET-OMat", "start_angstrom": {"symbols": ["Pt", "Pt", "Pt", "Pt", "Pt", "Pt", "Pt", "Pt", "Pt", "Pt", "Pt", "Pt", "Pt", "Pt", "Pt", "Pt", "Pt", "Pt", "Pt", "Nb", "Pt", "Pt", "Pt", "Pt", "Pt", "Pt", "Pt", "Pt", "Pt", "Pt", "Pt", "Pt", "Pt", "Pt", "Pt", "Pt", "Pt", "Pt", "Pt", "Pt", "Pt", "Pt", "Pt", "Pt", "Pt", "Pt", "Pt", "Pt", "Pt", "Pt", "Pt", "Pt", "Pt", "Pt", "Pt", "Pt", "Pt", "Pt", "Pt", "Pt", "Pt", "Pt", "Pt", "Pt", "Pt", "Pt", "Pt", "Pt", "Pt", "Pt", "Pt", "Pt", "Pt", "Pt", "Pt", "Pt", "Pt", "Pt", "Pt", "Pt", "Pt", "Pt", "Pt", "Pt", "Pt", "Pt", "Pt", "Pt"], "cell": [[7.8796, 0.0, 0.0], [0.0, 8.809661, 0.0], [1.9699, 1.321449, 20.163874]], "positions": [[4.418822, 8.915966, 15.586803], [6.391203, 1.97719, 16.796504], [4.421312, 3.731356, 17.418362], [4.420689, 9.857636, 18.403601], [6.392713, 2.877315, 19.301002], [0.481725, 7.735865, 0.020819], [2.45287, 0.694779, 0.866259], [4.421226, 2.535362, 1.764106], [4.420886, 8.654961, 2.775882], [2.465542, 1.61308, 3.355349], [2.464842, 7.926731, 4.656546], [2.441862, 1.711472, 14.335419], [4.416483, 3.456462, 13.755054], [2.456221, 5.212853, 12.757031], [2.450449, 2.641408, 11.830614], [4.416741, 4.403294, 10.99708], [8.357419, 1.775695, 10.075113], [2.458405, 3.536834, 9.185366], [4.416944, 5.248882, 8.337719], [4.417113, 2.684223, 7.409021], [2.488261, 4.451842, 6.466562], [2.41588, 1.815348, 5.828229], [6.389101, 4.5066, 15.57798], [8.36319, 6.383411, 16.8063], [6.395278, 8.133541, 17.421215], [6.391868, 5.456901, 18.408916], [8.365134, 7.285685, 19.316376], [2.448985, 3.3337, 0.016676], [4.423115, 5.106994, 0.879617], [6.389729, 6.936676, 1.796229], [6.390008, 4.258876, 2.790059], [4.421585, 5.996691, 3.383566], [4.419057, 3.408916, 4.65574], [4.416844, 6.120714, 14.349736], [6.384035, 7.874737, 13.740376], [4.416429, 9.616087, 12.737369], [4.417042, 7.045993, 11.851641], [6.378493, 8.814123, 10.968549], [2.464521, 6.150054, 10.109173], [4.417439, 7.951083, 9.232088], [6.351661, 0.923366, 8.342058], [6.364244, 7.118142, 7.485384], [4.417299, 8.898023, 6.475339], [4.416871, 6.215874, 5.837207], [8.356853, 8.904374, 15.560213], [2.454091, 1.980692, 16.799276], [8.361616, 3.727013, 17.417976], [8.362771, 9.857872, 18.40006], [2.451678, 2.879502, 19.309379], [4.422758, 7.732786, 0.014312], [6.391575, 0.695176, 0.867332], [0.481615, 2.536284, 1.792275], [0.481165, 8.670877, 2.782657], [6.376914, 1.612888, 3.356279], [6.372576, 7.927529, 4.656823], [6.390941, 1.711168, 14.333005], [8.3569, 3.467263, 13.743282], [6.377459, 5.212402, 12.756523], [6.383699, 2.641554, 11.829317], [8.356858, 4.415553, 11.016968], [4.417189, 1.811996, 10.059783], [6.376465, 3.536948, 9.184405], [8.357495, 5.298476, 8.357769], [8.357945, 2.726824, 7.454889], [6.347321, 4.452472, 6.466249], [6.418494, 1.816023, 5.82929], [2.446804, 4.509658, 15.579471], [4.421777, 6.389799, 16.810444], [2.447805, 8.135498, 17.41912], [2.45154, 5.458148, 18.413799], [4.419086, 7.285866, 19.31915], [6.394931, 3.333327, 0.016789], [0.481539, 5.109053, 0.893333], [2.453298, 6.936514, 1.796563], [2.451793, 4.259435, 2.789232], [0.48162, 6.035603, 3.396782], [0.479718, 3.582685, 4.674502], [8.355868, 6.125044, 14.341014], [2.449929, 7.87477, 13.74157], [8.357227, 9.621793, 12.711682], [8.357127, 7.041615, 11.840335], [2.455635, 8.814296, 10.968348], [6.370073, 6.149841, 10.108606], [8.356939, 7.921837, 9.233708], [2.48363, 0.922735, 8.342218], [2.470774, 7.118266, 7.486506], [8.357186, 8.869992, 6.548933], [8.358464, 6.293299, 5.86305]]}, "relaxed_by_dft_angstrom": {"symbols": ["Pt", "Pt", "Pt", "Pt", "Pt", "Pt", "Pt", "Pt", "Pt", "Pt", "Pt", "Pt", "Pt", "Pt", "Pt", "Pt", "Pt", "Pt", "Pt", "Nb", "Pt", "Pt", "Pt", "Pt", "Pt", "Pt", "Pt", "Pt", "Pt", "Pt", "Pt", "Pt", "Pt", "Pt", "Pt", "Pt", "Pt", "Pt", "Pt", "Pt", "Pt", "Pt", "Pt", "Pt", "Pt", "Pt", "Pt", "Pt", "Pt", "Pt", "Pt", "Pt", "Pt", "Pt", "Pt", "Pt", "Pt", "Pt", "Pt", "Pt", "Pt", "Pt", "Pt", "Pt", "Pt", "Pt", "Pt", "Pt", "Pt", "Pt", "Pt", "Pt", "Pt", "Pt", "Pt", "Pt", "Pt", "Pt", "Pt", "Pt", "Pt", "Pt", "Pt", "Pt", "Pt", "Pt", "Pt", "Pt"], "cell": [[7.8796, 0.0, 0.0], [0.0, 8.809661, 0.0], [1.9699, 1.321449, 20.163874]], "positions": [[4.41925, 8.908656, 15.580919], [6.390909, 1.972984, 16.79713], [4.422062, 3.727116, 17.423135], [4.419616, 9.856352, 18.398775], [6.392466, 2.878487, 19.302393], [0.480774, 7.738973, 0.015914], [2.453443, 0.699339, 0.867107], [4.420996, 2.543268, 1.765922], [4.421026, 8.64974, 2.768088], [2.465322, 1.612766, 3.358775], [2.46325, 7.914627, 4.638223], [2.445054, 1.707141, 14.333231], [4.415598, 3.453763, 13.766408], [2.456574, 5.210632, 12.766649], [2.460183, 2.643662, 11.824577], [4.417397, 4.415446, 11.012073], [8.357511, 1.782156, 10.07321], [2.468985, 3.535974, 9.179769], [4.417758, 5.243542, 8.333889], [4.417605, 2.685715, 7.377655], [2.481619, 4.45552, 6.474243], [2.420471, 1.814917, 5.834756], [6.389178, 4.500303, 15.577717], [8.364214, 6.379877, 16.808195], [6.394965, 8.13046, 17.416283], [6.392126, 5.458197, 18.409431], [8.366226, 7.288178, 19.314559], [2.446483, 3.337983, 0.015716], [4.422194, 5.109509, 0.877702], [6.387142, 6.93685, 1.792937], [6.401054, 4.258058, 2.794318], [4.420941, 5.983162, 3.3852], [4.41881, 3.413659, 4.646348], [4.419055, 6.124597, 14.35265], [6.388706, 7.87334, 13.741793], [4.417487, 9.611219, 12.73555], [4.417512, 7.046101, 11.856745], [6.379089, 8.816037, 10.96887], [2.461875, 6.146562, 10.112783], [4.417596, 7.933622, 9.236404], [6.342828, 0.921404, 8.343352], [6.360681, 7.119955, 7.486959], [4.417514, 8.895159, 6.461744], [4.417574, 6.220225, 5.840522], [8.358415, 8.896104, 15.548435], [2.452619, 1.98245, 16.797158], [8.359631, 3.724506, 17.420026], [8.362871, 9.856651, 18.395648], [2.450102, 2.876998, 19.309191], [4.422148, 7.734317, 0.007448], [6.38898, 0.699263, 0.868833], [0.481745, 2.539581, 1.793143], [0.480619, 8.679322, 2.775305], [6.376909, 1.613505, 3.359376], [6.374504, 7.914209, 4.638669], [6.389765, 1.710058, 14.331422], [8.359708, 3.460024, 13.742769], [6.378478, 5.20999, 12.765992], [6.374639, 2.643931, 11.823744], [8.357147, 4.415389, 11.021702], [4.417312, 1.81019, 10.055225], [6.365971, 3.535762, 9.179587], [8.357227, 5.292602, 8.360263], [8.357329, 2.722112, 7.455375], [6.353969, 4.455248, 6.473909], [6.414428, 1.814185, 5.834952], [2.448959, 4.512657, 15.582707], [4.41924, 6.382682, 16.814104], [2.446738, 8.135614, 17.41262], [2.450867, 5.457364, 18.416432], [4.41633, 7.289316, 19.318274], [6.396414, 3.337302, 0.016006], [0.48078, 5.116027, 0.89621], [2.455237, 6.937321, 1.793466], [2.440733, 4.257498, 2.79443], [0.481631, 6.050008, 3.400727], [0.478826, 3.610402, 4.696666], [8.355588, 6.117097, 14.341954], [2.446792, 7.871525, 13.741421], [8.357194, 9.63053, 12.70869], [8.35728, 7.044882, 11.846889], [2.455568, 8.815876, 10.968921], [6.373197, 6.146712, 10.112768], [8.357426, 7.919587, 9.238185], [2.49228, 0.921453, 8.343387], [2.474866, 7.120142, 7.487014], [8.357635, 8.876234, 6.556962], [8.357462, 6.307629, 5.872625]]}}, {"cell": "Σ5(210) tilt boundary with one Nb", "site": "in place of one Pt, 0.1 Å from site 5, 11 neighbours at 2.68–2.83 Å and the next at 3.71", "energy_from_the_grain_eV": 0.045, "k_mesh": [4, 4, 2], "energy_eV": -1095259.0816496967, "stress_GPa": [[4.7163, 0.0029, -0.0012], [0.0029, 3.3255, 0.0656], [-0.0012, 0.0656, -1.5987]], "total_site_moment_bohr_magnetons": 0.0, "start_made_by": "relaxation in the learned potential PET-OMat", "start_angstrom": {"symbols": ["Pt", "Pt", "Pt", "Pt", "Pt", "Pt", "Pt", "Pt", "Pt", "Pt", "Pt", "Pt", "Pt", "Pt", "Pt", "Pt", "Pt", "Pt", "Pt", "Pt", "Pt", "Pt", "Pt", "Pt", "Pt", "Pt", "Pt", "Pt", "Pt", "Pt", "Pt", "Pt", "Pt", "Pt", "Pt", "Pt", "Pt", "Pt", "Pt", "Pt", "Pt", "Pt", "Pt", "Pt", "Pt", "Pt", "Nb", "Pt", "Pt", "Pt", "Pt", "Pt", "Pt", "Pt", "Pt", "Pt", "Pt", "Pt", "Pt", "Pt", "Pt", "Pt", "Pt", "Pt", "Pt", "Pt", "Pt", "Pt", "Pt", "Pt", "Pt", "Pt", "Pt", "Pt", "Pt", "Pt", "Pt", "Pt", "Pt", "Pt", "Pt", "Pt", "Pt", "Pt", "Pt", "Pt", "Pt", "Pt"], "cell": [[7.8796, 0.0, 0.0], [0.0, 8.809661, 0.0], [1.9699, 1.321449, 20.163874]], "positions": [[4.416955, 8.783651, 15.552071], [6.43716, 1.992578, 16.781644], [4.42053, 3.691245, 17.419373], [4.420292, 9.867353, 18.396682], [6.391106, 2.859744, 19.301667], [0.469598, 7.72783, 0.037758], [2.450974, 0.663042, 0.900469], [4.420291, 2.490804, 1.773918], [4.433678, 8.630285, 2.809206], [2.450896, 1.566489, 3.395956], [2.449805, 7.853253, 4.629351], [2.485267, 1.720835, 14.323757], [4.417037, 3.51607, 13.766608], [2.448521, 5.222149, 12.761446], [2.43936, 2.657608, 11.838669], [4.417812, 4.419088, 10.999034], [8.358413, 1.792593, 10.08909], [2.448572, 3.564071, 9.211598], [4.418588, 5.329603, 8.361278], [4.419053, 2.760782, 7.456904], [2.447862, 4.504766, 6.449541], [2.449474, 1.857422, 5.855546], [6.440843, 4.479085, 15.626681], [8.360215, 6.34617, 16.815091], [6.39951, 8.134901, 17.430607], [6.377575, 5.438196, 18.396586], [8.360309, 7.261604, 19.320341], [2.45123, 3.309105, 0.004105], [4.418822, 5.07573, 0.867448], [6.39086, 6.89883, 1.796231], [6.390493, 4.226984, 2.753789], [4.422119, 5.968187, 3.388458], [4.419584, 3.454447, 4.614101], [4.417761, 6.175239, 14.330724], [6.416604, 7.896407, 13.715569], [4.41758, 9.627367, 12.715841], [4.417858, 7.049701, 11.826225], [6.387692, 8.828893, 10.971892], [2.44333, 6.189276, 10.100664], [4.417699, 7.965494, 9.20703], [6.389147, 0.925361, 8.351523], [6.386845, 7.158395, 7.459772], [4.414091, 8.907773, 6.451621], [4.420368, 6.247332, 5.853037], [8.357134, 9.011324, 15.590651], [2.404248, 1.99305, 16.781632], [8.360616, 3.7312, 17.506866], [8.359992, 9.869071, 18.419404], [2.450912, 2.859934, 19.301747], [4.432382, 7.728307, 0.037633], [6.390855, 0.674585, 0.894065], [0.48163, 2.491082, 1.773108], [0.468394, 8.628971, 2.808917], [6.391802, 1.59159, 3.396569], [6.389188, 7.863283, 4.639917], [6.348538, 1.721512, 14.32387], [8.357113, 3.480834, 13.79547], [6.386698, 5.222182, 12.761275], [6.396314, 2.657402, 11.838878], [8.357677, 4.420832, 10.999481], [4.417339, 1.794064, 10.091554], [6.387796, 3.563258, 9.212917], [8.358115, 5.32972, 8.355921], [8.357858, 2.760934, 7.454754], [6.389181, 4.501493, 6.451143], [6.387186, 1.847916, 5.858183], [2.393549, 4.478826, 15.626311], [4.420814, 6.357236, 16.81223], [2.440554, 8.135104, 17.431548], [2.463313, 5.438729, 18.396856], [4.42165, 7.317633, 19.328537], [6.390549, 3.285216, -0.047271], [0.484145, 5.075921, 0.867103], [2.451186, 6.913676, 1.803768], [2.451558, 4.220805, 2.756128], [0.480987, 5.966544, 3.388232], [0.479545, 3.45048, 4.612102], [8.357195, 6.156225, 14.34093], [2.418763, 7.89609, 13.715441], [8.357123, 9.648427, 12.73257], [8.357932, 7.056183, 11.832897], [2.447642, 8.828777, 10.971728], [6.39313, 6.189621, 10.100836], [8.358166, 7.966055, 9.204399], [2.447174, 0.925423, 8.349667], [2.450243, 7.156827, 7.457605], [8.362466, 8.907994, 6.450817], [8.356232, 6.249419, 5.851902]]}, "relaxed_by_dft_angstrom": {"symbols": ["Pt", "Pt", "Pt", "Pt", "Pt", "Pt", "Pt", "Pt", "Pt", "Pt", "Pt", "Pt", "Pt", "Pt", "Pt", "Pt", "Pt", "Pt", "Pt", "Pt", "Pt", "Pt", "Pt", "Pt", "Pt", "Pt", "Pt", "Pt", "Pt", "Pt", "Pt", "Pt", "Pt", "Pt", "Pt", "Pt", "Pt", "Pt", "Pt", "Pt", "Pt", "Pt", "Pt", "Pt", "Pt", "Pt", "Nb", "Pt", "Pt", "Pt", "Pt", "Pt", "Pt", "Pt", "Pt", "Pt", "Pt", "Pt", "Pt", "Pt", "Pt", "Pt", "Pt", "Pt", "Pt", "Pt", "Pt", "Pt", "Pt", "Pt", "Pt", "Pt", "Pt", "Pt", "Pt", "Pt", "Pt", "Pt", "Pt", "Pt", "Pt", "Pt", "Pt", "Pt", "Pt", "Pt", "Pt", "Pt"], "cell": [[7.8796, 0.0, 0.0], [0.0, 8.809661, 0.0], [1.9699, 1.321449, 20.163874]], "positions": [[4.418642, 8.76692, 15.532184], [6.4498, 1.976373, 16.787955], [4.41956, 3.669901, 17.39859], [4.420301, 9.858925, 18.4035], [6.384129, 2.850582, 19.301564], [0.471366, 7.727182, 0.044144], [2.450326, 0.666853, 0.911242], [4.421683, 2.496712, 1.771671], [4.43025, 8.633081, 2.821793], [2.45076, 1.580032, 3.396793], [2.449402, 7.85771, 4.634059], [2.4821, 1.733006, 14.328141], [4.4186, 3.514322, 13.757123], [2.443782, 5.220251, 12.762739], [2.438854, 2.653409, 11.831843], [4.41797, 4.415212, 10.994391], [8.358059, 1.793046, 10.082959], [2.44938, 3.568103, 9.206242], [4.416679, 5.334541, 8.359857], [4.417909, 2.768197, 7.451543], [2.448441, 4.512505, 6.439247], [2.448766, 1.856698, 5.858057], [6.439199, 4.477523, 15.615681], [8.359691, 6.344295, 16.831303], [6.389437, 8.127748, 17.436182], [6.383556, 5.419415, 18.392788], [8.360132, 7.264583, 19.325199], [2.450501, 3.307237, -0.001424], [4.419266, 5.077535, 0.864876], [6.390307, 6.907667, 1.80346], [6.390171, 4.227416, 2.749744], [4.425732, 5.96567, 3.386906], [4.415472, 3.454149, 4.609692], [4.417366, 6.161631, 14.336313], [6.407351, 7.903325, 13.710508], [4.418567, 9.633991, 12.716535], [4.417659, 7.045023, 11.828733], [6.388623, 8.826623, 10.972687], [2.443452, 6.191464, 10.103628], [4.418181, 7.967436, 9.211108], [6.389709, 0.930297, 8.352565], [6.387388, 7.162102, 7.463545], [4.41767, 8.917604, 6.459161], [4.42029, 6.260567, 5.853575], [8.358651, 8.989378, 15.5854], [2.390706, 1.975023, 16.787529], [8.36009, 3.719083, 17.480611], [8.360059, 9.863971, 18.432314], [2.456432, 2.850642, 19.300935], [4.429726, 7.727405, 0.044557], [6.390495, 0.672617, 0.90506], [0.479475, 2.496952, 1.771316], [0.470715, 8.633264, 2.820763], [6.390571, 1.589789, 3.396213], [6.389866, 7.869441, 4.649543], [6.35462, 1.732847, 14.328955], [8.357842, 3.492181, 13.777151], [6.392138, 5.221076, 12.763021], [6.397426, 2.653561, 11.832404], [8.357803, 4.419991, 10.994854], [4.417992, 1.794038, 10.087285], [6.387083, 3.5682, 9.206909], [8.359473, 5.334648, 8.355772], [8.358642, 2.769582, 7.450719], [6.388432, 4.511984, 6.444773], [6.387847, 1.860812, 5.858426], [2.398228, 4.475862, 15.614932], [4.42156, 6.342418, 16.823874], [2.450699, 8.126868, 17.435759], [2.457533, 5.419955, 18.391629], [4.420547, 7.309113, 19.33462], [6.390483, 3.275113, -0.057012], [0.482031, 5.077441, 0.86394], [2.450845, 6.918208, 1.815911], [2.450391, 4.229268, 2.756325], [0.475406, 5.96543, 3.385182], [0.484124, 3.45304, 4.60956], [8.358207, 6.173679, 14.353233], [2.428829, 7.903815, 13.71037], [8.357528, 9.648831, 12.732768], [8.358215, 7.054844, 11.840856], [2.447264, 8.827228, 10.973202], [6.392641, 6.190193, 10.104226], [8.358096, 7.966675, 9.208093], [2.446725, 0.928802, 8.352424], [2.449439, 7.163291, 7.45859], [8.359154, 8.916392, 6.45473], [8.356154, 6.259682, 5.851066]]}}, {"cell": "clean Σ9(221) tilt boundary", "k_mesh": [4, 4, 2], "energy_eV": -1203525.8249037806, "stress_GPa": [[3.3946, -0.0, -0.0], [-0.0, 2.3259, 0.1208], [-0.0, 0.1208, -1.2792]], "total_site_moment_bohr_magnetons": 0.0, "start_made_by": "relaxation in the learned potential PET-OMat", "start_angstrom": {"symbols": ["Pt", "Pt", "Pt", "Pt", "Pt", "Pt", "Pt", "Pt", "Pt", "Pt", "Pt", "Pt", "Pt", "Pt", "Pt", "Pt", "Pt", "Pt", "Pt", "Pt", "Pt", "Pt", "Pt", "Pt", "Pt", "Pt", "Pt", "Pt", "Pt", "Pt", "Pt", "Pt", "Pt", "Pt", "Pt", "Pt", "Pt", "Pt", "Pt", "Pt", "Pt", "Pt", "Pt", "Pt", "Pt", "Pt", "Pt", "Pt", "Pt", "Pt", "Pt", "Pt", "Pt", "Pt", "Pt", "Pt", "Pt", "Pt", "Pt", "Pt", "Pt", "Pt", "Pt", "Pt", "Pt", "Pt", "Pt", "Pt", "Pt", "Pt", "Pt", "Pt", "Pt", "Pt", "Pt", "Pt", "Pt", "Pt", "Pt", "Pt", "Pt", "Pt", "Pt", "Pt", "Pt", "Pt", "Pt", "Pt", "Pt", "Pt", "Pt", "Pt", "Pt", "Pt", "Pt", "Pt"], "cell": [[8.357578, -0.0, -0.0], [-0.0, 8.357578, -0.0], [0.0, -0.835758, 21.700238]], "positions": [[0.687233, 4.968288, 16.364785], [2.080163, 0.817056, 17.518938], [0.687233, 3.093377, 18.173391], [2.080163, 5.440417, 18.677649], [0.687233, -0.65236, 19.332204], [2.080163, 1.646918, 20.132494], [0.687233, 4.044079, 20.742742], [2.080163, 6.387118, 21.317211], [0.687233, 1.113119, 0.409642], [2.080163, 3.456158, 0.984111], [0.687233, 5.853319, 1.594359], [2.080163, 8.152597, 2.394649], [0.687233, 2.059821, 3.049204], [2.080163, 4.40686, 3.553462], [0.687233, 6.683182, 4.207915], [2.080163, 2.531949, 5.362068], [2.080163, 7.262632, 15.732146], [0.687233, 1.244306, 15.19602], [2.080163, 3.504013, 14.542173], [0.687233, 5.818249, 13.769785], [2.080163, -0.184557, 13.14174], [0.687233, 2.145994, 12.554243], [2.080163, 4.441418, 11.825982], [0.687233, 6.758152, 11.163267], [2.080163, 0.742085, 10.563586], [0.687233, 3.058819, 9.900871], [2.080163, 5.354244, 9.17261], [0.687233, 7.684794, 8.585113], [2.080163, 1.681988, 7.957068], [0.687233, 3.996224, 7.18468], [2.080163, 6.255931, 6.530833], [0.687233, 0.237605, 5.994707], [3.473093, 4.968288, 16.364785], [4.866022, 0.817056, 17.518938], [3.473093, 3.093377, 18.173391], [4.866022, 5.440417, 18.677649], [3.473093, -0.65236, 19.332204], [4.866022, 1.646918, 20.132494], [3.473093, 4.044079, 20.742742], [4.866022, 6.387118, 21.317211], [3.473093, 1.113119, 0.409642], [4.866022, 3.456158, 0.984111], [3.473093, 5.853319, 1.594359], [4.866022, 8.152597, 2.394649], [3.473093, 2.059821, 3.049204], [4.866022, 4.40686, 3.553462], [3.473093, 6.683182, 4.207915], [4.866022, 2.531949, 5.362068], [4.866022, 7.262632, 15.732146], [3.473093, 1.244306, 15.19602], [4.866022, 3.504013, 14.542173], [3.473093, 5.818249, 13.769785], [4.866022, -0.184557, 13.14174], [3.473093, 2.145994, 12.554243], [4.866022, 4.441418, 11.825982], [3.473093, 6.758152, 11.163267], [4.866022, 0.742085, 10.563586], [3.473093, 3.058819, 9.900871], [4.866022, 5.354244, 9.17261], [3.473093, 7.684794, 8.585113], [4.866022, 1.681988, 7.957068], [3.473093, 3.996224, 7.18468], [4.866022, 6.255931, 6.530833], [3.473093, 0.237605, 5.994707], [6.258952, 4.968288, 16.364785], [7.651882, 0.817056, 17.518938], [6.258952, 3.093377, 18.173391], [7.651882, 5.440417, 18.677649], [6.258952, -0.65236, 19.332204], [7.651882, 1.646918, 20.132494], [6.258952, 4.044079, 20.742742], [7.651882, 6.387118, 21.317211], [6.258952, 1.113119, 0.409642], [7.651882, 3.456158, 0.984111], [6.258952, 5.853319, 1.594359], [7.651882, 8.152597, 2.394649], [6.258952, 2.059821, 3.049204], [7.651882, 4.40686, 3.553462], [6.258952, 6.683182, 4.207915], [7.651882, 2.531949, 5.362068], [7.651882, 7.262632, 15.732146], [6.258952, 1.244306, 15.19602], [7.651882, 3.504013, 14.542173], [6.258952, 5.818249, 13.769785], [7.651882, -0.184557, 13.14174], [6.258952, 2.145994, 12.554243], [7.651882, 4.441418, 11.825982], [6.258952, 6.758152, 11.163267], [7.651882, 0.742085, 10.563586], [6.258952, 3.058819, 9.900871], [7.651882, 5.354244, 9.17261], [6.258952, 7.684794, 8.585113], [7.651882, 1.681988, 7.957068], [6.258952, 3.996224, 7.18468], [7.651882, 6.255931, 6.530833], [6.258952, 0.237605, 5.994707]]}, "relaxed_by_dft_angstrom": {"symbols": ["Pt", "Pt", "Pt", "Pt", "Pt", "Pt", "Pt", "Pt", "Pt", "Pt", "Pt", "Pt", "Pt", "Pt", "Pt", "Pt", "Pt", "Pt", "Pt", "Pt", "Pt", "Pt", "Pt", "Pt", "Pt", "Pt", "Pt", "Pt", "Pt", "Pt", "Pt", "Pt", "Pt", "Pt", "Pt", "Pt", "Pt", "Pt", "Pt", "Pt", "Pt", "Pt", "Pt", "Pt", "Pt", "Pt", "Pt", "Pt", "Pt", "Pt", "Pt", "Pt", "Pt", "Pt", "Pt", "Pt", "Pt", "Pt", "Pt", "Pt", "Pt", "Pt", "Pt", "Pt", "Pt", "Pt", "Pt", "Pt", "Pt", "Pt", "Pt", "Pt", "Pt", "Pt", "Pt", "Pt", "Pt", "Pt", "Pt", "Pt", "Pt", "Pt", "Pt", "Pt", "Pt", "Pt", "Pt", "Pt", "Pt", "Pt", "Pt", "Pt", "Pt", "Pt", "Pt", "Pt"], "cell": [[8.357578, 0.0, 0.0], [0.0, 8.357578, 0.0], [0.0, -0.835758, 21.700238]], "positions": [[0.687233, 4.967512, 16.358728], [2.080163, 0.787674, 17.532526], [0.687233, 3.085748, 18.166855], [2.080163, 5.41784, 18.670108], [0.687233, -0.672473, 19.336219], [2.080163, 1.645806, 20.129926], [0.687233, 4.046754, 20.746951], [2.080163, 6.384783, 21.322869], [0.687233, 1.115454, 0.403984], [2.080163, 3.453483, 0.979902], [0.687233, 5.854431, 1.596927], [2.080163, 8.172711, 2.390634], [0.687233, 2.082397, 3.056745], [2.080163, 4.414489, 3.559998], [0.687233, 6.712563, 4.194327], [2.080163, 2.532725, 5.368125], [2.080163, 7.266, 15.711458], [0.687233, 1.245569, 15.215263], [2.080163, 3.506523, 14.548405], [0.687233, 5.819234, 13.757438], [2.080163, -0.182701, 13.127717], [0.687233, 2.153963, 12.572871], [2.080163, 4.440197, 11.824924], [0.687233, 6.74884, 11.146258], [2.080163, 0.751398, 10.580595], [0.687233, 3.06004, 9.901929], [2.080163, 5.346274, 9.153982], [0.687233, 7.682938, 8.599136], [2.080163, 1.681003, 7.969415], [0.687233, 3.993714, 7.178448], [2.080163, 6.254669, 6.51159], [0.687233, 0.234237, 6.015395], [3.473093, 4.967512, 16.358728], [4.866022, 0.787674, 17.532526], [3.473093, 3.085748, 18.166855], [4.866022, 5.41784, 18.670108], [3.473093, -0.672473, 19.336219], [4.866022, 1.645806, 20.129926], [3.473093, 4.046754, 20.746951], [4.866022, 6.384783, 21.322869], [3.473093, 1.115454, 0.403984], [4.866022, 3.453483, 0.979902], [3.473093, 5.854431, 1.596927], [4.866022, 8.172711, 2.390634], [3.473093, 2.082397, 3.056745], [4.866022, 4.414489, 3.559998], [3.473093, 6.712563, 4.194327], [4.866022, 2.532725, 5.368125], [4.866022, 7.266, 15.711458], [3.473093, 1.245569, 15.215263], [4.866022, 3.506523, 14.548405], [3.473093, 5.819234, 13.757438], [4.866022, -0.182701, 13.127717], [3.473093, 2.153963, 12.572871], [4.866022, 4.440197, 11.824924], [3.473093, 6.74884, 11.146258], [4.866022, 0.751398, 10.580595], [3.473093, 3.06004, 9.901929], [4.866022, 5.346274, 9.153982], [3.473093, 7.682938, 8.599136], [4.866022, 1.681003, 7.969415], [3.473093, 3.993714, 7.178448], [4.866022, 6.254669, 6.51159], [3.473093, 0.234237, 6.015395], [6.258952, 4.967512, 16.358728], [7.651882, 0.787674, 17.532526], [6.258952, 3.085748, 18.166855], [7.651882, 5.41784, 18.670108], [6.258952, -0.672473, 19.336219], [7.651882, 1.645806, 20.129926], [6.258952, 4.046754, 20.746951], [7.651882, 6.384783, 21.322869], [6.258952, 1.115454, 0.403984], [7.651882, 3.453483, 0.979902], [6.258952, 5.854431, 1.596927], [7.651882, 8.172711, 2.390634], [6.258952, 2.082397, 3.056745], [7.651882, 4.414489, 3.559998], [6.258952, 6.712563, 4.194327], [7.651882, 2.532725, 5.368125], [7.651882, 7.266, 15.711458], [6.258952, 1.245569, 15.215263], [7.651882, 3.506523, 14.548405], [6.258952, 5.819234, 13.757438], [7.651882, -0.182701, 13.127717], [6.258952, 2.153963, 12.572871], [7.651882, 4.440197, 11.824924], [6.258952, 6.74884, 11.146258], [7.651882, 0.751398, 10.580595], [6.258952, 3.06004, 9.901929], [7.651882, 5.346274, 9.153982], [6.258952, 7.682938, 8.599136], [7.651882, 1.681003, 7.969415], [6.258952, 3.993714, 7.178448], [7.651882, 6.254669, 6.51159], [6.258952, 0.234237, 6.015395]]}}, {"cell": "Σ9(221) tilt boundary with one Nb", "site": "in place of one Pt, 0.1 Å from site 8, with like sites only 2.78 Å apart, 12 neighbours at 2.69–2.82 Å and the next at 3.90", "energy_from_the_grain_eV": -0.188, "k_mesh": [4, 4, 2], "energy_eV": -1195556.3056626227, "stress_GPa": [[3.2058, -0.0, -0.0], [-0.0, 1.9269, 0.0137], [-0.0, 0.0137, -1.458]], "total_site_moment_bohr_magnetons": 0.0, "start_made_by": "relaxation in the learned potential PET-OMat", "start_angstrom": {"symbols": ["Pt", "Pt", "Pt", "Pt", "Pt", "Pt", "Pt", "Pt", "Pt", "Pt", "Pt", "Pt", "Pt", "Pt", "Pt", "Pt", "Pt", "Pt", "Pt", "Pt", "Pt", "Pt", "Pt", "Pt", "Pt", "Pt", "Pt", "Pt", "Pt", "Pt", "Pt", "Pt", "Pt", "Pt", "Pt", "Pt", "Pt", "Pt", "Pt", "Pt", "Pt", "Pt", "Pt", "Pt", "Pt", "Pt", "Pt", "Pt", "Pt", "Pt", "Pt", "Pt", "Pt", "Pt", "Pt", "Pt", "Pt", "Pt", "Pt", "Pt", "Pt", "Pt", "Pt", "Pt", "Pt", "Pt", "Pt", "Pt", "Pt", "Pt", "Nb", "Pt", "Pt", "Pt", "Pt", "Pt", "Pt", "Pt", "Pt", "Pt", "Pt", "Pt", "Pt", "Pt", "Pt", "Pt", "Pt", "Pt", "Pt", "Pt", "Pt", "Pt", "Pt", "Pt", "Pt", "Pt"], "cell": [[8.357578, 0.0, 0.0], [0.0, 8.357578, 0.0], [0.0, -0.835758, 21.700238]], "positions": [[0.690528, 4.965526, 16.350593], [2.081107, 0.770596, 17.541987], [0.68279, 3.079849, 18.149503], [2.081107, 5.381211, 18.679865], [0.705276, -0.67336, 19.37323], [2.081107, 1.675168, 20.134957], [0.642531, 4.058485, 20.726868], [2.081107, 6.384645, 21.342574], [0.695106, 1.162482, 0.422966], [2.081107, 3.513223, 0.983389], [0.690022, 5.861651, 1.604952], [2.081107, 8.168261, 2.394694], [0.69253, 2.055954, 3.070584], [2.081107, 4.415977, 3.568999], [0.683356, 6.715084, 4.208367], [2.081107, 2.554892, 5.379412], [2.081107, 7.259102, 15.71742], [0.685733, 1.238272, 15.225243], [2.081107, 3.489447, 14.539759], [0.688666, 5.814239, 13.759835], [2.081107, -0.18477, 13.135003], [0.686807, 2.147309, 12.574613], [2.081107, 4.435396, 11.827489], [0.688139, 6.748272, 11.154335], [2.081107, 0.750819, 10.584055], [0.68812, 3.060539, 9.904808], [2.081107, 5.350019, 9.162373], [0.688554, 7.688542, 8.605969], [2.081107, 1.686054, 7.971946], [0.686134, 4.001603, 7.185439], [2.081107, 6.264093, 6.520595], [0.689116, 0.246432, 6.017403], [3.471686, 4.965526, 16.350593], [4.854498, 0.770672, 17.549998], [3.479424, 3.079849, 18.149503], [4.880363, 5.449756, 18.683844], [3.456938, -0.67336, 19.37323], [4.879986, 1.683418, 20.138048], [3.519684, 4.058485, 20.726868], [4.885945, 6.36074, 21.320317], [3.467108, 1.162482, 0.422966], [4.883905, 3.505049, 0.956486], [3.472193, 5.861651, 1.604952], [4.871475, 8.157209, 2.384912], [3.469684, 2.055954, 3.070584], [4.864592, 4.418842, 3.553026], [3.478858, 6.715084, 4.208367], [4.871562, 2.543029, 5.364926], [4.86513, 7.261976, 15.722045], [3.476481, 1.238272, 15.225243], [4.867929, 3.497213, 14.552036], [3.473549, 5.814239, 13.759835], [4.867036, -0.185608, 13.136149], [3.475407, 2.147309, 12.574613], [4.866848, 4.435761, 11.830626], [3.474076, 6.748272, 11.154335], [4.866392, 0.752957, 10.587874], [3.474094, 3.060539, 9.904808], [4.867246, 5.34816, 9.163741], [3.47366, 7.688542, 8.605969], [4.866021, 1.688981, 7.972756], [3.47608, 4.001603, 7.185439], [4.865434, 6.268956, 6.533379], [3.473098, 0.246432, 6.017403], [6.259896, 4.976577, 16.346395], [7.665294, 0.770672, 17.549998], [6.259896, 3.100133, 18.168142], [7.639429, 5.449756, 18.683844], [6.259896, -0.639769, 19.365639], [7.639806, 1.683418, 20.138048], [6.259896, 4.046003, 20.706437], [7.633847, 6.36074, 21.320317], [6.259896, 1.12634, 0.407725], [7.635887, 3.505049, 0.956486], [6.259896, 5.853404, 1.58243], [7.648317, 8.157209, 2.384912], [6.259896, 2.08451, 3.034671], [7.6552, 4.418842, 3.553026], [6.259896, 6.71412, 4.237143], [7.64823, 2.543029, 5.364926], [7.654662, 7.261976, 15.722045], [6.259896, 1.235051, 15.230042], [7.651863, 3.497213, 14.552036], [6.259896, 5.817745, 13.757637], [7.652757, -0.185608, 13.136149], [6.259896, 2.149214, 12.580268], [7.652945, 4.435761, 11.830626], [6.259896, 6.748816, 11.154356], [7.653401, 0.752957, 10.587874], [6.259896, 3.060396, 9.906867], [7.652546, 5.34816, 9.163741], [6.259896, 7.690735, 8.61361], [7.653771, 1.688981, 7.972756], [6.259896, 4.000506, 7.181162], [7.654359, 6.268956, 6.533379], [6.259896, 0.251544, 6.030932]]}, "relaxed_by_dft_angstrom": {"symbols": ["Pt", "Pt", "Pt", "Pt", "Pt", "Pt", "Pt", "Pt", "Pt", "Pt", "Pt", "Pt", "Pt", "Pt", "Pt", "Pt", "Pt", "Pt", "Pt", "Pt", "Pt", "Pt", "Pt", "Pt", "Pt", "Pt", "Pt", "Pt", "Pt", "Pt", "Pt", "Pt", "Pt", "Pt", "Pt", "Pt", "Pt", "Pt", "Pt", "Pt", "Pt", "Pt", "Pt", "Pt", "Pt", "Pt", "Pt", "Pt", "Pt", "Pt", "Pt", "Pt", "Pt", "Pt", "Pt", "Pt", "Pt", "Pt", "Pt", "Pt", "Pt", "Pt", "Pt", "Pt", "Pt", "Pt", "Pt", "Pt", "Pt", "Pt", "Nb", "Pt", "Pt", "Pt", "Pt", "Pt", "Pt", "Pt", "Pt", "Pt", "Pt", "Pt", "Pt", "Pt", "Pt", "Pt", "Pt", "Pt", "Pt", "Pt", "Pt", "Pt", "Pt", "Pt", "Pt", "Pt"], "cell": [[8.357578, 0.0, 0.0], [0.0, 8.357578, 0.0], [0.0, -0.835758, 21.700238]], "positions": [[0.685895, 4.958829, 16.356805], [2.081107, 0.77824, 17.5323], [0.694128, 3.077312, 18.153685], [2.081107, 5.38666, 18.68714], [0.701174, -0.667866, 19.361176], [2.081107, 1.661481, 20.138378], [0.645302, 4.052872, 20.733627], [2.081107, 6.390555, 21.337112], [0.694135, 1.159275, 0.427391], [2.081107, 3.514697, 0.985114], [0.695593, 5.872818, 1.609978], [2.081107, 8.162254, 2.398863], [0.69178, 2.044561, 3.070482], [2.081107, 4.412336, 3.562993], [0.681858, 6.71019, 4.216433], [2.081107, 2.555562, 5.376512], [2.081107, 7.251817, 15.72061], [0.687514, 1.234757, 15.216031], [2.081107, 3.491314, 14.543447], [0.687772, 5.811872, 13.763367], [2.081107, -0.186099, 13.135549], [0.686815, 2.147655, 12.571729], [2.081107, 4.436024, 11.829131], [0.687806, 6.750035, 11.156975], [2.081107, 0.750433, 10.580871], [0.68779, 3.061609, 9.903723], [2.081107, 5.35108, 9.166667], [0.688778, 7.690185, 8.605008], [2.081107, 1.689935, 7.970235], [0.686818, 4.005064, 7.183402], [2.081107, 6.268876, 6.526479], [0.688471, 0.251458, 6.01566], [3.47632, 4.958829, 16.356805], [4.855488, 0.792434, 17.537274], [3.468086, 3.077312, 18.153685], [4.871752, 5.449606, 18.695675], [3.46104, -0.667866, 19.361176], [4.881649, 1.676917, 20.14134], [3.516913, 4.052872, 20.733627], [4.88724, 6.355201, 21.312285], [3.468079, 1.159275, 0.427391], [4.88381, 3.508104, 0.958536], [3.466621, 5.872818, 1.609978], [4.871744, 8.149819, 2.381859], [3.470434, 2.044561, 3.070482], [4.85938, 4.416327, 3.544927], [3.480356, 6.71019, 4.216433], [4.871705, 2.547629, 5.36326], [4.862583, 7.262564, 15.723321], [3.474701, 1.234757, 15.216031], [4.870795, 3.497395, 14.557181], [3.474442, 5.811872, 13.763367], [4.867008, -0.185909, 13.136215], [3.475399, 2.147655, 12.571729], [4.86674, 4.436096, 11.831621], [3.474408, 6.750035, 11.156975], [4.867382, 0.752899, 10.583405], [3.474425, 3.061609, 9.903723], [4.867021, 5.350954, 9.165901], [3.473436, 7.690185, 8.605008], [4.866923, 1.692274, 7.968891], [3.475397, 4.005064, 7.183402], [4.863914, 6.272512, 6.537432], [3.473743, 0.251458, 6.01566], [6.259896, 4.989925, 16.365409], [7.664305, 0.792434, 17.537274], [6.259896, 3.101974, 18.178526], [7.64804, 5.449606, 18.695675], [6.259896, -0.633031, 19.349763], [7.638143, 1.676917, 20.14134], [6.259896, 4.029055, 20.699355], [7.632552, 6.355201, 21.312285], [6.259896, 1.112801, 0.411352], [7.635982, 3.508104, 0.958536], [6.259896, 5.851103, 1.576885], [7.648048, 8.149819, 2.381859], [6.259896, 2.07672, 3.035526], [7.660412, 4.416327, 3.544927], [6.259896, 6.70429, 4.239174], [7.648087, 2.547629, 5.36326], [7.657209, 7.262564, 15.723321], [6.259896, 1.235022, 15.223554], [7.648997, 3.497395, 14.557181], [6.259896, 5.814882, 13.76388], [7.652784, -0.185909, 13.136215], [6.259896, 2.149892, 12.578035], [7.653052, 4.436096, 11.831621], [6.259896, 6.750137, 11.157733], [7.65241, 0.752899, 10.583405], [6.259896, 3.062845, 9.905156], [7.652771, 5.350954, 9.165901], [6.259896, 7.692568, 8.609676], [7.65287, 1.692274, 7.968891], [6.259896, 4.006981, 7.179771], [7.655878, 6.272512, 6.537432], [6.259896, 0.254208, 6.023333]]}}, {"cell": "Σ9(221) tilt boundary with one Nb", "site": "in place of one Pt, 0.0 Å from site 5, with like sites only 2.76 Å apart, 12 neighbours at 2.74–2.86 Å and the next at 3.83", "energy_from_the_grain_eV": -0.061, "k_mesh": [4, 4, 2], "energy_eV": -1195556.1786677798, "stress_GPa": [[3.065, -0.0, -0.0], [-0.0, 1.7546, 0.205], [-0.0, 0.205, -1.2801]], "total_site_moment_bohr_magnetons": 0.0, "start_made_by": "relaxation in the learned potential PET-OMat", "start_angstrom": {"symbols": ["Pt", "Pt", "Pt", "Pt", "Pt", "Pt", "Pt", "Pt", "Pt", "Pt", "Pt", "Pt", "Pt", "Pt", "Pt", "Pt", "Pt", "Pt", "Pt", "Pt", "Pt", "Pt", "Pt", "Pt", "Pt", "Pt", "Pt", "Pt", "Pt", "Pt", "Pt", "Pt", "Pt", "Pt", "Pt", "Pt", "Pt", "Pt", "Pt", "Pt", "Nb", "Pt", "Pt", "Pt", "Pt", "Pt", "Pt", "Pt", "Pt", "Pt", "Pt", "Pt", "Pt", "Pt", "Pt", "Pt", "Pt", "Pt", "Pt", "Pt", "Pt", "Pt", "Pt", "Pt", "Pt", "Pt", "Pt", "Pt", "Pt", "Pt", "Pt", "Pt", "Pt", "Pt", "Pt", "Pt", "Pt", "Pt", "Pt", "Pt", "Pt", "Pt", "Pt", "Pt", "Pt", "Pt", "Pt", "Pt", "Pt", "Pt", "Pt", "Pt", "Pt", "Pt", "Pt", "Pt"], "cell": [[8.357578, 0.0, 0.0], [0.0, 8.357578, 0.0], [0.0, -0.835758, 21.700238]], "positions": [[0.695149, 5.001582, 16.364785], [2.083371, 0.799581, 17.543724], [0.664595, 3.083262, 18.137769], [2.07548, 5.398678, 18.698991], [0.689641, -0.689626, 19.341413], [2.092971, 1.642995, 20.13489], [0.679181, 4.002529, 20.753009], [2.08834, 6.389541, 21.350743], [0.726569, 1.104907, 0.399789], [2.093831, 3.419094, 0.975822], [0.681606, 5.864287, 1.602835], [2.093408, 8.185924, 2.370656], [0.688483, 2.075416, 3.064843], [2.078096, 4.411438, 3.562857], [0.673974, 6.657053, 4.222507], [2.077457, 2.526409, 5.374524], [2.082805, 7.286666, 15.716834], [0.687307, 1.265954, 15.222034], [2.082752, 3.523504, 14.555697], [0.689672, 5.833931, 13.759262], [2.081128, -0.167733, 13.132941], [0.688801, 2.168074, 12.579979], [2.081765, 4.450907, 11.829426], [0.68906, 6.762194, 11.155046], [2.081454, 0.764505, 10.584483], [0.688959, 3.069849, 9.906967], [2.082425, 5.357362, 9.16108], [0.692072, 7.701636, 8.608414], [2.081211, 1.6908, 7.970084], [0.687351, 4.011553, 7.189688], [2.08527, 6.267601, 6.521509], [0.688844, 0.237981, 6.002166], [3.474037, 4.99727, 16.369741], [4.864703, 0.799581, 17.543724], [3.474037, 3.092923, 18.163714], [4.872594, 5.398678, 18.698991], [3.474037, -0.66418, 19.3866], [4.855103, 1.642995, 20.13489], [3.474037, 4.048244, 20.75324], [4.859734, 6.389541, 21.350743], [3.474037, 1.115896, 0.37273], [4.854243, 3.419094, 0.975822], [3.474037, 5.831655, 1.606106], [4.854665, 8.185924, 2.370656], [3.474037, 2.116596, 3.011917], [4.869977, 4.411438, 3.562857], [3.474037, 6.720588, 4.188709], [4.870617, 2.526409, 5.374524], [4.865269, 7.286666, 15.716834], [3.474037, 1.261686, 15.222487], [4.865321, 3.523504, 14.555697], [3.474037, 5.833478, 13.761585], [4.866946, -0.167733, 13.132941], [3.474037, 2.166906, 12.57786], [4.866308, 4.450907, 11.829426], [3.474037, 6.761626, 11.152224], [4.86662, 0.764505, 10.584483], [3.474037, 3.07116, 9.90379], [4.865648, 5.357362, 9.16108], [3.474037, 7.693849, 8.603702], [4.866862, 1.6908, 7.970084], [3.474037, 4.000611, 7.17617], [4.862804, 6.267601, 6.521509], [3.474037, 0.241787, 6.010807], [6.252925, 5.001582, 16.364785], [7.652826, 0.778634, 17.534076], [6.283478, 3.083262, 18.137769], [7.652826, 5.399393, 18.688685], [6.258433, -0.689626, 19.341413], [7.652826, 1.602178, 20.122448], [6.268893, 4.002529, 20.753009], [7.652826, 6.373169, 21.334048], [6.221505, 1.104907, 0.399789], [7.652826, 3.4231, 0.975079], [6.266468, 5.864287, 1.602835], [7.652826, 8.183652, 2.410056], [6.25959, 2.075416, 3.064843], [7.652826, 4.398521, 3.544858], [6.274099, 6.657053, 4.222507], [7.652826, 2.544533, 5.38193], [7.652826, 7.279493, 15.704913], [6.260767, 1.265954, 15.222034], [7.652826, 3.527995, 14.55716], [6.258401, 5.833931, 13.759262], [7.652826, -0.165684, 13.130959], [6.259272, 2.168074, 12.579979], [7.652826, 4.450833, 11.831041], [6.259013, 6.762194, 11.155046], [7.652826, 0.765923, 10.587123], [6.259115, 3.069849, 9.906967], [7.652826, 5.359411, 9.173422], [6.256001, 7.701636, 8.608414], [7.652826, 1.691816, 7.97112], [6.260723, 4.011553, 7.189688], [7.652826, 6.286666, 6.559876], [6.259229, 0.237981, 6.002166]]}, "relaxed_by_dft_angstrom": {"symbols": ["Pt", "Pt", "Pt", "Pt", "Pt", "Pt", "Pt", "Pt", "Pt", "Pt", "Pt", "Pt", "Pt", "Pt", "Pt", "Pt", "Pt", "Pt", "Pt", "Pt", "Pt", "Pt", "Pt", "Pt", "Pt", "Pt", "Pt", "Pt", "Pt", "Pt", "Pt", "Pt", "Pt", "Pt", "Pt", "Pt", "Pt", "Pt", "Pt", "Pt", "Nb", "Pt", "Pt", "Pt", "Pt", "Pt", "Pt", "Pt", "Pt", "Pt", "Pt", "Pt", "Pt", "Pt", "Pt", "Pt", "Pt", "Pt", "Pt", "Pt", "Pt", "Pt", "Pt", "Pt", "Pt", "Pt", "Pt", "Pt", "Pt", "Pt", "Pt", "Pt", "Pt", "Pt", "Pt", "Pt", "Pt", "Pt", "Pt", "Pt", "Pt", "Pt", "Pt", "Pt", "Pt", "Pt", "Pt", "Pt", "Pt", "Pt", "Pt", "Pt", "Pt", "Pt", "Pt", "Pt"], "cell": [[8.357578, 0.0, 0.0], [0.0, 8.357578, 0.0], [0.0, -0.835758, 21.700238]], "positions": [[0.695711, 4.999676, 16.367302], [2.081566, 0.803241, 17.540716], [0.668104, 3.08774, 18.144062], [2.075094, 5.408389, 18.704696], [0.681996, -0.688226, 19.331749], [2.096186, 1.635666, 20.137481], [0.681535, 3.995259, 20.75507], [2.086277, 6.395393, 21.350854], [0.723894, 1.104265, 0.405711], [2.093788, 3.418655, 0.97464], [0.682585, 5.862081, 1.598449], [2.093535, 8.186626, 2.375809], [0.682143, 2.071317, 3.068588], [2.073917, 4.407718, 3.556232], [0.676018, 6.653564, 4.222581], [2.081913, 2.52545, 5.370437], [2.084479, 7.284959, 15.718401], [0.688593, 1.263962, 15.220218], [2.082239, 3.522562, 14.556766], [0.690061, 5.833389, 13.763137], [2.081458, -0.167126, 13.133664], [0.68937, 2.167892, 12.576258], [2.081305, 4.451722, 11.830782], [0.688572, 6.764736, 11.158848], [2.08202, 0.764731, 10.57951], [0.688866, 3.071779, 9.904848], [2.081206, 5.360569, 9.163326], [0.692149, 7.702245, 8.605876], [2.082348, 1.6931, 7.96811], [0.688005, 4.010006, 7.18773], [2.083593, 6.266068, 6.521662], [0.688885, 0.237549, 5.997764], [3.474037, 4.991414, 16.374765], [4.866508, 0.803241, 17.540716], [3.474037, 3.095696, 18.174712], [4.87298, 5.408389, 18.704696], [3.474037, -0.654892, 19.387792], [4.851888, 1.635666, 20.137481], [3.474037, 4.057522, 20.7563], [4.861797, 6.395393, 21.350854], [3.474037, 1.112676, 0.386293], [4.854285, 3.418655, 0.97464], [3.474037, 5.835521, 1.606197], [4.854538, 8.186626, 2.375809], [3.474037, 2.124252, 3.001676], [4.874157, 4.407718, 3.556232], [3.474037, 6.704884, 4.192542], [4.866161, 2.52545, 5.370437], [4.863594, 7.284959, 15.718401], [3.474037, 1.261639, 15.221263], [4.865834, 3.522562, 14.556766], [3.474037, 5.832439, 13.764833], [4.866616, -0.167126, 13.133664], [3.474037, 2.166286, 12.576162], [4.866769, 4.451722, 11.830782], [3.474037, 6.763451, 11.154241], [4.866053, 0.764731, 10.57951], [3.474037, 3.074503, 9.903544], [4.866868, 5.360569, 9.163326], [3.474037, 7.694716, 8.598986], [4.865725, 1.6931, 7.96811], [3.474037, 4.004654, 7.177805], [4.864481, 6.266068, 6.521662], [3.474037, 0.239951, 6.007416], [6.252362, 4.999676, 16.367302], [7.652826, 0.784383, 17.525459], [6.27997, 3.08774, 18.144062], [7.652826, 5.402783, 18.687113], [6.266078, -0.688226, 19.331749], [7.652826, 1.593941, 20.120875], [6.266539, 3.995259, 20.75507], [7.652826, 6.370174, 21.327846], [6.224179, 1.104265, 0.405711], [7.652826, 3.421731, 0.973882], [6.265489, 5.862081, 1.598449], [7.652826, 8.173817, 2.414532], [6.265931, 2.071317, 3.068588], [7.652826, 4.398572, 3.540248], [6.272056, 6.653564, 4.222581], [7.652826, 2.549691, 5.379803], [7.652826, 7.276969, 15.706461], [6.25948, 1.263962, 15.220218], [7.652826, 3.524556, 14.558095], [6.258012, 5.833389, 13.763137], [7.652826, -0.163918, 13.13245], [6.258704, 2.167892, 12.576258], [7.652826, 4.45104, 11.832206], [6.259502, 6.764736, 11.158848], [7.652826, 0.766993, 10.582931], [6.259207, 3.071779, 9.904848], [7.652826, 5.362228, 9.175854], [6.255925, 7.702245, 8.605876], [7.652826, 1.690741, 7.96783], [6.260069, 4.010006, 7.18773], [7.652826, 6.287108, 6.565045], [6.259189, 0.237549, 5.997764]]}}, {"cell": "Σ9(221) tilt boundary with one Nb", "site": "in place of one Pt, 0.0 Å from site 2, with like sites only 2.79 Å apart, 11 neighbours at 2.71–2.77 Å and the next at 3.51", "energy_from_the_grain_eV": 0.016, "k_mesh": [4, 4, 2], "energy_eV": -1195556.1017381214, "stress_GPa": [[3.1695, -0.0, -0.0], [-0.0, 1.8665, 0.1181], [-0.0, 0.1181, -1.2589]], "total_site_moment_bohr_magnetons": 0.0, "start_made_by": "relaxation in the learned potential PET-OMat", "start_angstrom": {"symbols": ["Pt", "Pt", "Pt", "Pt", "Pt", "Pt", "Pt", "Pt", "Pt", "Pt", "Pt", "Pt", "Pt", "Pt", "Pt", "Pt", "Pt", "Pt", "Pt", "Pt", "Pt", "Pt", "Pt", "Pt", "Pt", "Pt", "Pt", "Pt", "Pt", "Pt", "Pt", "Pt", "Pt", "Pt", "Pt", "Pt", "Pt", "Pt", "Pt", "Pt", "Pt", "Pt", "Pt", "Pt", "Nb", "Pt", "Pt", "Pt", "Pt", "Pt", "Pt", "Pt", "Pt", "Pt", "Pt", "Pt", "Pt", "Pt", "Pt", "Pt", "Pt", "Pt", "Pt", "Pt", "Pt", "Pt", "Pt", "Pt", "Pt", "Pt", "Pt", "Pt", "Pt", "Pt", "Pt", "Pt", "Pt", "Pt", "Pt", "Pt", "Pt", "Pt", "Pt", "Pt", "Pt", "Pt", "Pt", "Pt", "Pt", "Pt", "Pt", "Pt", "Pt", "Pt", "Pt", "Pt"], "cell": [[8.357578, 0.0, 0.0], [0.0, 8.357578, 0.0], [0.0, -0.835758, 21.700238]], "positions": [[0.695277, 4.965664, 16.353794], [2.082655, 0.796359, 17.538726], [0.683838, 3.096053, 18.168592], [2.080048, 5.418168, 18.680428], [0.694434, -0.664631, 19.34616], [2.081747, 1.655416, 20.144667], [0.680194, 4.036256, 20.741729], [2.07892, 6.372379, 21.33555], [0.689821, 1.105424, 0.395204], [2.100285, 3.4328, 1.036105], [0.681276, 5.816373, 1.596641], [2.091747, 8.194871, 2.397887], [0.725765, 2.090741, 3.062336], [2.091721, 4.432111, 3.593202], [0.666665, 6.773455, 4.178984], [2.09331, 2.477487, 5.350831], [2.081318, 7.273272, 15.718071], [0.688365, 1.250773, 15.222608], [2.082653, 3.509968, 14.550379], [0.688814, 5.825675, 13.762714], [2.080653, -0.176064, 13.13388], [0.689058, 2.16153, 12.575022], [2.081492, 4.447927, 11.826388], [0.690386, 6.759521, 11.156904], [2.08273, 0.761216, 10.589162], [0.687944, 3.072631, 9.902711], [2.081381, 5.355197, 9.151301], [0.69085, 7.692792, 8.61149], [2.084794, 1.690946, 7.97316], [0.68351, 4.005324, 7.184266], [2.076492, 6.246824, 6.500144], [0.682769, 0.237617, 6.044013], [3.474037, 4.973178, 16.365777], [4.865418, 0.796359, 17.538726], [3.474037, 3.093327, 18.180484], [4.868026, 5.418168, 18.680428], [3.474037, -0.670078, 19.340659], [4.866327, 1.655416, 20.144667], [3.474037, 4.034605, 20.773804], [4.869153, 6.372379, 21.33555], [3.474037, 1.117703, 0.423106], [4.847789, 3.4328, 1.036105], [3.474037, 5.863295, 1.611383], [4.856327, 8.194871, 2.397887], [3.474037, 2.097788, 3.01827], [4.856353, 4.432111, 3.593202], [3.474037, 6.733272, 4.19654], [4.854764, 2.477487, 5.350831], [4.866756, 7.273272, 15.718071], [3.474037, 1.249686, 15.219582], [4.86542, 3.509968, 14.550379], [3.474037, 5.824739, 13.763272], [4.867421, -0.176064, 13.13388], [3.474037, 2.162522, 12.575864], [4.866582, 4.447927, 11.826388], [3.474037, 6.754031, 11.152999], [4.865344, 0.761216, 10.589162], [3.474037, 3.070828, 9.89971], [4.866692, 5.355197, 9.151301], [3.474037, 7.6875, 8.605953], [4.86328, 1.690946, 7.97316], [3.474037, 3.991484, 7.165382], [4.871582, 6.246824, 6.500144], [3.474037, 0.223502, 6.02579], [6.252797, 4.965664, 16.353794], [7.652826, 0.794262, 17.538226], [6.264235, 3.096053, 18.168592], [7.652826, 5.459295, 18.634091], [6.253639, -0.664631, 19.34616], [7.652826, 1.649947, 20.125711], [6.26788, 4.036256, 20.741729], [7.652826, 6.355617, 21.313949], [6.258253, 1.105424, 0.395204], [7.652826, 3.413469, 0.984081], [6.266798, 5.816373, 1.596641], [7.652826, 8.184189, 2.35941], [6.222309, 2.090741, 3.062336], [7.652826, 4.422768, 3.562561], [6.281408, 6.773455, 4.178984], [7.652826, 2.538889, 5.370266], [7.652826, 7.267867, 15.723341], [6.259708, 1.250773, 15.222608], [7.652826, 3.508673, 14.54929], [6.259259, 5.825675, 13.762714], [7.652826, -0.174503, 13.140343], [6.259015, 2.16153, 12.575022], [7.652826, 4.447148, 11.833465], [6.257688, 6.759521, 11.156904], [7.652826, 0.761705, 10.590772], [6.26013, 3.072631, 9.902711], [7.652826, 5.370387, 9.177378], [6.257223, 7.692792, 8.61149], [7.652826, 1.694642, 7.977582], [6.264564, 4.005324, 7.184266], [7.652826, 6.255553, 6.512566], [6.265305, 0.237617, 6.044013]]}, "relaxed_by_dft_angstrom": {"symbols": ["Pt", "Pt", "Pt", "Pt", "Pt", "Pt", "Pt", "Pt", "Pt", "Pt", "Pt", "Pt", "Pt", "Pt", "Pt", "Pt", "Pt", "Pt", "Pt", "Pt", "Pt", "Pt", "Pt", "Pt", "Pt", "Pt", "Pt", "Pt", "Pt", "Pt", "Pt", "Pt", "Pt", "Pt", "Pt", "Pt", "Pt", "Pt", "Pt", "Pt", "Pt", "Pt", "Pt", "Pt", "Nb", "Pt", "Pt", "Pt", "Pt", "Pt", "Pt", "Pt", "Pt", "Pt", "Pt", "Pt", "Pt", "Pt", "Pt", "Pt", "Pt", "Pt", "Pt", "Pt", "Pt", "Pt", "Pt", "Pt", "Pt", "Pt", "Pt", "Pt", "Pt", "Pt", "Pt", "Pt", "Pt", "Pt", "Pt", "Pt", "Pt", "Pt", "Pt", "Pt", "Pt", "Pt", "Pt", "Pt", "Pt", "Pt", "Pt", "Pt", "Pt", "Pt", "Pt", "Pt"], "cell": [[8.357578, 0.0, 0.0], [0.0, 8.357578, 0.0], [0.0, -0.835758, 21.700238]], "positions": [[0.695154, 4.973149, 16.359795], [2.083059, 0.809227, 17.537197], [0.683406, 3.097265, 18.169125], [2.081523, 5.421836, 18.68732], [0.693034, -0.663295, 19.336348], [2.081859, 1.652528, 20.150076], [0.683732, 4.034922, 20.740646], [2.078587, 6.38096, 21.334415], [0.684939, 1.102479, 0.39033], [2.101063, 3.43275, 1.043382], [0.684131, 5.823949, 1.592378], [2.086053, 8.195048, 2.407057], [0.720441, 2.092383, 3.050122], [2.096104, 4.42705, 3.584614], [0.667512, 6.757181, 4.184609], [2.089941, 2.472092, 5.344164], [2.082504, 7.273998, 15.723121], [0.689187, 1.24889, 15.216975], [2.081795, 3.509616, 14.552315], [0.689432, 5.824504, 13.765399], [2.081719, -0.177932, 13.135822], [0.689061, 2.161871, 12.57286], [2.08125, 4.449468, 11.827176], [0.691027, 6.762683, 11.158587], [2.082264, 0.760935, 10.587135], [0.688436, 3.07526, 9.902837], [2.082452, 5.355754, 9.150277], [0.690324, 7.692212, 8.608659], [2.085133, 1.691214, 7.974636], [0.684283, 4.00582, 7.177014], [2.079286, 6.245281, 6.50343], [0.684718, 0.232423, 6.04048], [3.474037, 4.971094, 16.371089], [4.865014, 0.809227, 17.537197], [3.474037, 3.097175, 18.192702], [4.866551, 5.421836, 18.68732], [3.474037, -0.665832, 19.341911], [4.866215, 1.652528, 20.150076], [3.474037, 4.035319, 20.786408], [4.869487, 6.38096, 21.334415], [3.474037, 1.122986, 0.438767], [4.847011, 3.43275, 1.043382], [3.474037, 5.880985, 1.611794], [4.862021, 8.195048, 2.407057], [3.474037, 2.084056, 3.035024], [4.851969, 4.42705, 3.584614], [3.474037, 6.710753, 4.202698], [4.858133, 2.472092, 5.344164], [4.86557, 7.273998, 15.723121], [3.474037, 1.249833, 15.216816], [4.866279, 3.509616, 14.552315], [3.474037, 5.822303, 13.768271], [4.866355, -0.177932, 13.135822], [3.474037, 2.161489, 12.575576], [4.866823, 4.449468, 11.827176], [3.474037, 6.754553, 11.15399], [4.86581, 0.760935, 10.587135], [3.474037, 3.073927, 9.902064], [4.865622, 5.355754, 9.150277], [3.474037, 7.689376, 8.601683], [4.862941, 1.691214, 7.974636], [3.474037, 3.986495, 7.161243], [4.868788, 6.245281, 6.50343], [3.474037, 0.223616, 6.013887], [6.25292, 4.973149, 16.359795], [7.652826, 0.800982, 17.53053], [6.264668, 3.097265, 18.169125], [7.652826, 5.455027, 18.64298], [6.25504, -0.663295, 19.336348], [7.652826, 1.643995, 20.12257], [6.264342, 4.034922, 20.740646], [7.652826, 6.358295, 21.309026], [6.263134, 1.102479, 0.39033], [7.652826, 3.421265, 0.980088], [6.263943, 5.823949, 1.592378], [7.652826, 8.17713, 2.360074], [6.227633, 2.092383, 3.050122], [7.652826, 4.421828, 3.557327], [6.280562, 6.757181, 4.184609], [7.652826, 2.525115, 5.364206], [7.652826, 7.268217, 15.721955], [6.258887, 1.24889, 15.216975], [7.652826, 3.508836, 14.551693], [6.258642, 5.824504, 13.765399], [7.652826, -0.173371, 13.139749], [6.259013, 2.161871, 12.57286], [7.652826, 4.449621, 11.833074], [6.257047, 6.762683, 11.158587], [7.652826, 0.763725, 10.585972], [6.259637, 3.07526, 9.902837], [7.652826, 5.369112, 9.17794], [6.25775, 7.692212, 8.608659], [7.652826, 1.698969, 7.974429], [6.263791, 4.00582, 7.177014], [7.652826, 6.25552, 6.515566], [6.263356, 0.232423, 6.04048]]}}, {"cell": "clean Σ5(100) twist boundary", "k_mesh": [4, 4, 2], "energy_eV": -1253672.4821451278, "stress_GPa": [[2.4129, -0.0, 0.0], [-0.0, 2.4129, -0.0], [0.0, -0.0, -0.9947]], "total_site_moment_bohr_magnetons": 0.0, "start_made_by": "relaxation in the learned potential PET-OMat", "start_angstrom": {"symbols": ["Pt", "Pt", "Pt", "Pt", "Pt", "Pt", "Pt", "Pt", "Pt", "Pt", "Pt", "Pt", "Pt", "Pt", "Pt", "Pt", "Pt", "Pt", "Pt", "Pt", "Pt", "Pt", "Pt", "Pt", "Pt", "Pt", "Pt", "Pt", "Pt", "Pt", "Pt", "Pt", "Pt", "Pt", "Pt", "Pt", "Pt", "Pt", "Pt", "Pt", "Pt", "Pt", "Pt", "Pt", "Pt", "Pt", "Pt", "Pt", "Pt", "Pt", "Pt", "Pt", "Pt", "Pt", "Pt", "Pt", "Pt", "Pt", "Pt", "Pt", "Pt", "Pt", "Pt", "Pt", "Pt", "Pt", "Pt", "Pt", "Pt", "Pt", "Pt", "Pt", "Pt", "Pt", "Pt", "Pt", "Pt", "Pt", "Pt", "Pt", "Pt", "Pt", "Pt", "Pt", "Pt", "Pt", "Pt", "Pt", "Pt", "Pt", "Pt", "Pt", "Pt", "Pt", "Pt", "Pt", "Pt", "Pt", "Pt", "Pt"], "cell": [[8.357578, -2.785859, 0.0], [2.785859, 8.357578, 0.0], [0.0, 0.0, 20.254744]], "positions": [[8.416863, 2.806473, 16.38125], [2.733292, 2.79215, 16.38125], [2.79638, 5.529245, 16.38125], [5.575078, 2.799312, 16.063227], [8.353775, 0.069378, 16.38125], [9.761777, 4.234107, 18.28281], [4.224013, 4.184331, 18.28281], [6.926142, 1.414292, 18.28281], [1.388378, 1.364517, 18.28281], [1.396289, 4.192241, 18.35527], [8.360937, -2.772407, 0.010568], [8.36079, -0.001973, 0.010568], [8.345511, 2.799459, 0.010568], [2.804644, 2.799164, 0.010568], [2.789365, 5.600597, 0.010568], [1.388378, 1.364517, 1.993071], [9.753866, 1.406382, 1.92061], [9.761777, 4.234107, 1.993071], [4.224013, 4.184331, 1.993071], [6.926142, 1.414292, 1.993071], [2.733292, 2.79215, 3.894631], [2.79638, 5.529245, 3.894631], [8.360937, -2.772407, 4.212654], [8.353775, 0.069378, 3.894631], [8.416863, 2.806473, 3.894631], [3.107089, 6.461373, 14.022003], [8.043066, -0.862749, 14.022003], [7.484735, 3.117183, 14.022003], [9.753866, 1.406382, 14.340026], [3.66542, 2.481441, 14.022003], [7.842003, 1.109005, 12.120443], [1.693665, 2.280378, 12.120443], [9.45649, 3.318245, 12.120443], [3.308152, 4.489618, 12.120443], [8.360937, -2.772407, 12.047982], [9.753866, 1.406382, 10.13794], [3.612547, 2.529863, 10.13794], [3.058666, 6.4085, 10.13794], [8.091489, -0.809877, 10.13794], [7.537608, 3.06876, 10.13794], [3.308152, 4.489618, 8.155438], [5.575078, 2.799312, 8.227898], [7.842003, 1.109005, 8.155438], [1.693665, 2.280378, 8.155438], [9.45649, 3.318245, 8.155438], [8.043066, -0.862749, 6.253878], [7.484735, 3.117183, 6.253878], [9.753866, 1.406382, 5.935855], [3.66542, 2.481441, 6.253878], [3.107089, 6.461373, 6.253878], [2.845144, 0.020614, 16.38125], [8.305011, 5.578009, 16.38125], [5.582239, -0.042474, 16.38125], [8.360937, -2.772407, 16.063227], [5.567916, 5.641097, 16.38125], [4.190058, 1.448247, 18.28281], [7.009873, -1.387388, 18.28281], [4.140283, 6.986011, 18.28281], [6.960097, 4.150376, 18.28281], [4.182148, -1.379477, 18.35527], [5.575078, 2.799312, 0.010568], [5.57493, 5.569745, 0.010568], [2.773793, 0.0136, 0.010568], [8.376362, 5.585024, 0.010568], [5.575225, 0.028878, 0.010568], [6.960097, 4.150376, 1.993071], [4.182148, -1.379477, 1.92061], [4.190058, 1.448247, 1.993071], [7.009873, -1.387388, 1.993071], [4.140283, 6.986011, 1.993071], [8.305011, 5.578009, 3.894631], [5.582239, -0.042474, 3.894631], [5.575078, 2.799312, 4.212654], [5.567916, 5.641097, 3.894631], [2.845144, 0.020614, 3.894631], [5.892948, 0.889654, 14.022003], [5.257207, 4.708969, 14.022003], [1.913017, 0.331323, 14.022003], [4.182148, -1.379477, 14.340026], [9.237138, 5.2673, 14.022003], [5.056144, 6.680724, 12.120443], [7.265384, 5.066238, 12.120443], [3.884771, 0.532386, 12.120443], [6.094011, -1.0821, 12.120443], [5.575078, 2.799312, 12.047982], [4.182148, -1.379477, 10.13794], [9.184266, 5.315723, 10.13794], [5.844526, 0.836781, 10.13794], [5.305629, 4.761842, 10.13794], [1.965889, 0.282901, 10.13794], [6.094011, -1.0821, 8.155438], [8.360937, -2.772407, 8.227898], [5.056144, 6.680724, 8.155438], [7.265384, 5.066238, 8.155438], [3.884771, 0.532386, 8.155438], [5.257207, 4.708969, 6.253878], [1.913017, 0.331323, 6.253878], [4.182148, -1.379477, 5.935855], [9.237138, 5.2673, 6.253878], [5.892948, 0.889654, 6.253878]]}, "relaxed_by_dft_angstrom": {"symbols": ["Pt", "Pt", "Pt", "Pt", "Pt", "Pt", "Pt", "Pt", "Pt", "Pt", "Pt", "Pt", "Pt", "Pt", "Pt", "Pt", "Pt", "Pt", "Pt", "Pt", "Pt", "Pt", "Pt", "Pt", "Pt", "Pt", "Pt", "Pt", "Pt", "Pt", "Pt", "Pt", "Pt", "Pt", "Pt", "Pt", "Pt", "Pt", "Pt", "Pt", "Pt", "Pt", "Pt", "Pt", "Pt", "Pt", "Pt", "Pt", "Pt", "Pt", "Pt", "Pt", "Pt", "Pt", "Pt", "Pt", "Pt", "Pt", "Pt", "Pt", "Pt", "Pt", "Pt", "Pt", "Pt", "Pt", "Pt", "Pt", "Pt", "Pt", "Pt", "Pt", "Pt", "Pt", "Pt", "Pt", "Pt", "Pt", "Pt", "Pt", "Pt", "Pt", "Pt", "Pt", "Pt", "Pt", "Pt", "Pt", "Pt", "Pt", "Pt", "Pt", "Pt", "Pt", "Pt", "Pt", "Pt", "Pt", "Pt", "Pt"], "cell": [[8.357578, -2.785859, 0.0], [2.785859, 8.357578, 0.0], [0.0, 0.0, 20.254744]], "positions": [[8.420555, 2.809846, 16.383291], [2.7296, 2.788777, 16.383291], [2.799753, 5.525553, 16.383291], [5.575078, 2.799312, 16.02925], [8.350402, 0.07307, 16.383291], [9.752574, 4.247241, 18.284519], [4.237148, 4.193533, 18.284519], [6.913007, 1.40509, 18.284519], [1.397581, 1.351382, 18.284519], [1.396289, 4.192241, 18.360767], [8.360937, -2.772407, 0.010568], [8.372102, -0.00792, 0.010568], [8.339564, 2.788147, 0.010568], [2.810591, 2.810477, 0.010568], [2.778053, 5.606543, 0.010568], [1.397581, 1.351382, 1.991362], [9.753867, 1.406382, 1.915114], [9.752574, 4.247241, 1.991362], [4.237148, 4.193533, 1.991362], [6.913007, 1.40509, 1.991362], [2.7296, 2.788777, 3.892589], [2.799753, 5.525553, 3.892589], [8.360937, -2.772407, 4.246631], [8.350402, 0.07307, 3.892589], [8.420555, 2.809846, 3.892589], [3.112002, 6.462302, 14.019961], [8.038153, -0.863679, 14.019961], [7.483805, 3.122096, 14.019961], [9.753867, 1.406382, 14.374003], [3.66635, 2.476527, 14.019961], [7.84699, 1.093762, 12.118734], [1.708908, 2.285364, 12.118734], [9.441247, 3.313259, 12.118734], [3.303165, 4.504861, 12.118734], [8.360937, -2.772407, 12.042486], [9.753867, 1.406382, 10.13794], [3.614577, 2.542481, 10.13794], [3.046048, 6.41053, 10.13794], [8.104107, -0.811906, 10.13794], [7.535578, 3.056142, 10.13794], [3.303165, 4.504861, 8.157147], [5.575078, 2.799312, 8.233395], [7.84699, 1.093762, 8.157147], [1.708908, 2.285364, 8.157147], [9.441247, 3.313259, 8.157147], [8.038153, -0.863679, 6.255919], [7.483805, 3.122096, 6.255919], [9.753867, 1.406382, 5.901878], [3.66635, 2.476527, 6.255919], [3.112002, 6.462302, 6.255919], [2.848836, 0.023987, 16.383291], [8.301319, 5.574636, 16.383291], [5.585612, -0.046166, 16.383291], [8.360937, -2.772407, 16.02925], [5.564543, 5.644789, 16.383291], [4.180856, 1.461382, 18.284519], [7.023007, -1.378185, 18.284519], [4.127148, 6.976808, 18.284519], [6.969299, 4.137241, 18.284519], [4.182148, -1.379477, 18.360767], [5.575078, 2.799312, 0.010568], [5.586243, 5.563799, 0.010568], [2.767846, 0.002287, 0.010568], [8.382309, 5.596336, 0.010568], [5.563913, 0.034825, 0.010568], [6.969299, 4.137241, 1.991362], [4.182148, -1.379477, 1.915114], [4.180856, 1.461382, 1.991362], [7.023007, -1.378185, 1.991362], [4.127148, 6.976808, 1.991362], [8.301319, 5.574636, 3.892589], [5.585612, -0.046166, 3.892589], [5.575078, 2.799312, 4.246631], [5.564543, 5.644789, 3.892589], [2.848836, 0.023987, 3.892589], [5.897862, 0.890584, 14.019961], [5.252293, 4.70804, 14.019961], [1.912087, 0.336237, 14.019961], [4.182148, -1.379477, 14.374003], [9.238068, 5.262387, 14.019961], [5.06113, 6.665481, 12.118734], [7.280627, 5.071224, 12.118734], [3.869528, 0.5274, 12.118734], [6.089025, -1.066858, 12.118734], [5.575078, 2.799312, 12.042486], [4.182148, -1.379477, 10.13794], [9.186296, 5.328341, 10.13794], [5.831908, 0.838811, 10.13794], [5.318247, 4.759812, 10.13794], [1.963859, 0.270283, 10.13794], [6.089025, -1.066858, 8.157147], [8.360937, -2.772407, 8.233395], [5.06113, 6.665481, 8.157147], [7.280627, 5.071224, 8.157147], [3.869528, 0.5274, 8.157147], [5.252293, 4.70804, 6.255919], [1.912087, 0.336237, 6.255919], [4.182148, -1.379477, 5.901878], [9.238068, 5.262387, 6.255919], [5.897862, 0.890584, 6.255919]]}}, {"cell": "Σ5(100) twist boundary with one Nb", "site": "in place of one Pt, 0.0 Å from site 4, 12 neighbours at 2.73–2.74 Å and the next at 3.97", "energy_from_the_grain_eV": -0.204, "k_mesh": [4, 4, 2], "energy_eV": -1245702.977468668, "stress_GPa": [[2.1028, -0.0, -0.0], [-0.0, 2.1028, 0.0], [-0.0, 0.0, -1.3233]], "total_site_moment_bohr_magnetons": 0.0, "start_made_by": "relaxation in the learned potential PET-OMat", "start_angstrom": {"symbols": ["Pt", "Pt", "Pt", "Pt", "Pt", "Pt", "Pt", "Pt", "Pt", "Pt", "Nb", "Pt", "Pt", "Pt", "Pt", "Pt", "Pt", "Pt", "Pt", "Pt", "Pt", "Pt", "Pt", "Pt", "Pt", "Pt", "Pt", "Pt", "Pt", "Pt", "Pt", "Pt", "Pt", "Pt", "Pt", "Pt", "Pt", "Pt", "Pt", "Pt", "Pt", "Pt", "Pt", "Pt", "Pt", "Pt", "Pt", "Pt", "Pt", "Pt", "Pt", "Pt", "Pt", "Pt", "Pt", "Pt", "Pt", "Pt", "Pt", "Pt", "Pt", "Pt", "Pt", "Pt", "Pt", "Pt", "Pt", "Pt", "Pt", "Pt", "Pt", "Pt", "Pt", "Pt", "Pt", "Pt", "Pt", "Pt", "Pt", "Pt", "Pt", "Pt", "Pt", "Pt", "Pt", "Pt", "Pt", "Pt", "Pt", "Pt", "Pt", "Pt", "Pt", "Pt", "Pt", "Pt", "Pt", "Pt", "Pt", "Pt"], "cell": [[8.357578, -2.785859, 0.0], [2.785859, 8.357578, 0.0], [0.0, 0.0, 20.254744]], "positions": [[8.395319, 2.7804, 16.379607], [2.75627, 2.82516, 16.379607], [2.796864, 5.545789, 16.395592], [5.575795, 2.80278, 16.024444], [8.354725, 0.059772, 16.395592], [9.758724, 4.264767, 18.301753], [4.234338, 4.206187, 18.292826], [6.917251, 1.399373, 18.292826], [1.392866, 1.340793, 18.301753], [1.397006, 4.19571, 18.368869], [8.361654, -2.768938, 0.015311], [8.398802, -0.034768, 0.015311], [8.332664, 2.810377, 0.015311], [2.818925, 2.795183, 0.015311], [2.752788, 5.640329, 0.015311], [1.392866, 1.340793, 1.983612], [9.754584, 1.409851, 1.916496], [9.758724, 4.264767, 1.983612], [4.234338, 4.206187, 1.992539], [6.917251, 1.399373, 1.992539], [2.75627, 2.82516, 3.905758], [2.796864, 5.545789, 3.889773], [8.361654, -2.768938, 4.240099], [8.354725, 0.059772, 3.889773], [8.395319, 2.7804, 3.905758], [3.106701, 6.46498, 14.024309], [8.044888, -0.85942, 14.024309], [7.483245, 3.141203, 14.0141], [9.754584, 1.409851, 14.383547], [3.668344, 2.464358, 14.0141], [7.853264, 1.098918, 12.119866], [1.709849, 2.285156, 12.123312], [9.44174, 3.320403, 12.123312], [3.298325, 4.506643, 12.119866], [8.361654, -2.768938, 12.047585], [9.754584, 1.409851, 10.142683], [3.613682, 2.542946, 10.142683], [3.043174, 6.415004, 10.142683], [8.108415, -0.809443, 10.142683], [7.537907, 3.062615, 10.142683], [3.298325, 4.506643, 8.165499], [5.575795, 2.80278, 8.243761], [7.853264, 1.098918, 8.165499], [1.709849, 2.285156, 8.162053], [9.44174, 3.320403, 8.162053], [8.044888, -0.85942, 6.261056], [7.483245, 3.141203, 6.271265], [9.754584, 1.409851, 5.901818], [3.668344, 2.464358, 6.271265], [3.106701, 6.46498, 6.261056], [2.832786, 0.02385, 16.395592], [8.318803, 5.58171, 16.395592], [5.553415, -0.016744, 16.379607], [8.361654, -2.768938, 16.045266], [5.598175, 5.622304, 16.379607], [4.172388, 1.461324, 18.292826], [7.037782, -1.380149, 18.301753], [4.113807, 6.985708, 18.301753], [6.979202, 4.144237, 18.292826], [4.182865, -1.376009, 18.368869], [5.575795, 2.80278, 0.015311], [5.568198, 5.559651, 0.015311], [2.738246, -0.020227, 0.015311], [8.413343, 5.625787, 0.015311], [5.583393, 0.04591, 0.015311], [6.979202, 4.144237, 1.992539], [4.182865, -1.376009, 1.916496], [4.172388, 1.461324, 1.992539], [7.037782, -1.380149, 1.983612], [4.113807, 6.985708, 1.983612], [8.318803, 5.58171, 3.889773], [5.553415, -0.016744, 3.905758], [5.575795, 2.80278, 4.260921], [5.598175, 5.622304, 3.905758], [2.832786, 0.02385, 3.889773], [5.914217, 0.89533, 14.0141], [5.237372, 4.710232, 14.0141], [1.913595, 0.333688, 14.024309], [4.182865, -1.376009, 14.383547], [9.237994, 5.271874, 14.024309], [5.058171, 6.668725, 12.123312], [7.279657, 5.08025, 12.119866], [3.871932, 0.525312, 12.119866], [6.093419, -1.063165, 12.123312], [5.575795, 2.80278, 12.041604], [4.182865, -1.376009, 10.142683], [9.188019, 5.3354, 10.142683], [5.835629, 0.840667, 10.142683], [5.31596, 4.764893, 10.142683], [1.963571, 0.270161, 10.142683], [6.093419, -1.063165, 8.162053], [8.361654, -2.768938, 8.23778], [5.058171, 6.668725, 8.162053], [7.279657, 5.08025, 8.165499], [3.871932, 0.525312, 8.165499], [5.237372, 4.710232, 6.271265], [1.913595, 0.333688, 6.261056], [4.182865, -1.376009, 5.901818], [9.237994, 5.271874, 6.261056], [5.914217, 0.89533, 6.271265]]}, "relaxed_by_dft_angstrom": {"symbols": ["Pt", "Pt", "Pt", "Pt", "Pt", "Pt", "Pt", "Pt", "Pt", "Pt", "Nb", "Pt", "Pt", "Pt", "Pt", "Pt", "Pt", "Pt", "Pt", "Pt", "Pt", "Pt", "Pt", "Pt", "Pt", "Pt", "Pt", "Pt", "Pt", "Pt", "Pt", "Pt", "Pt", "Pt", "Pt", "Pt", "Pt", "Pt", "Pt", "Pt", "Pt", "Pt", "Pt", "Pt", "Pt", "Pt", "Pt", "Pt", "Pt", "Pt", "Pt", "Pt", "Pt", "Pt", "Pt", "Pt", "Pt", "Pt", "Pt", "Pt", "Pt", "Pt", "Pt", "Pt", "Pt", "Pt", "Pt", "Pt", "Pt", "Pt", "Pt", "Pt", "Pt", "Pt", "Pt", "Pt", "Pt", "Pt", "Pt", "Pt", "Pt", "Pt", "Pt", "Pt", "Pt", "Pt", "Pt", "Pt", "Pt", "Pt", "Pt", "Pt", "Pt", "Pt", "Pt", "Pt", "Pt", "Pt", "Pt", "Pt"], "cell": [[8.357578, -2.785859, 0.0], [2.785859, 8.357578, 0.0], [0.0, 0.0, 20.254744]], "positions": [[8.388, 2.77816, 16.38378], [2.763589, 2.827401, 16.38378], [2.792455, 5.551632, 16.398593], [5.575795, 2.80278, 16.026205], [8.359134, 0.053928, 16.398593], [9.762678, 4.264164, 18.304893], [4.232344, 4.208197, 18.293228], [6.919246, 1.397363, 18.293228], [1.388912, 1.341396, 18.304893], [1.397006, 4.19571, 18.37355], [8.361654, -2.768938, 0.015311], [8.403568, -0.039521, 0.015311], [8.319235, 2.804287, 0.015311], [2.832355, 2.801273, 0.015311], [2.748021, 5.645082, 0.015311], [1.388912, 1.341396, 1.980473], [9.754584, 1.409851, 1.911816], [9.762678, 4.264164, 1.980473], [4.232344, 4.208197, 1.992137], [6.919246, 1.397363, 1.992137], [2.763589, 2.827401, 3.901586], [2.792455, 5.551632, 3.886772], [8.361654, -2.768938, 4.258893], [8.359134, 0.053928, 3.886772], [8.388, 2.77816, 3.901586], [3.102126, 6.459593, 14.02195], [8.049463, -0.854033, 14.02195], [7.485872, 3.140012, 14.016019], [9.754584, 1.409851, 14.385603], [3.665718, 2.465549, 14.016019], [7.852653, 1.100804, 12.12008], [1.708903, 2.284546, 12.122435], [9.442686, 3.321014, 12.122435], [3.298936, 4.504757, 12.12008], [8.361654, -2.768938, 12.047041], [9.754584, 1.409851, 10.142683], [3.614317, 2.543097, 10.142683], [3.044616, 6.414612, 10.142683], [8.106973, -0.809051, 10.142683], [7.537273, 3.062463, 10.142683], [3.298936, 4.504757, 8.165286], [5.575795, 2.80278, 8.241484], [7.852653, 1.100804, 8.165286], [1.708903, 2.284546, 8.16293], [9.442686, 3.321014, 8.16293], [8.049463, -0.854033, 6.263415], [7.485872, 3.140012, 6.269346], [9.754584, 1.409851, 5.899763], [3.665718, 2.465549, 6.269346], [3.102126, 6.459593, 6.263415], [2.826943, 0.019441, 16.398593], [8.324647, 5.58612, 16.398593], [5.551174, -0.009425, 16.38378], [8.361654, -2.768938, 16.026472], [5.600415, 5.614986, 16.38378], [4.170378, 1.459329, 18.293228], [7.037179, -1.384103, 18.304893], [4.11441, 6.989663, 18.304893], [6.981212, 4.146231, 18.293228], [4.182865, -1.376009, 18.37355], [5.575795, 2.80278, 0.015311], [5.574288, 5.54622, 0.015311], [2.733493, -0.024993, 0.015311], [8.418096, 5.630554, 0.015311], [5.577302, 0.05934, 0.015311], [6.981212, 4.146231, 1.992137], [4.182865, -1.376009, 1.911816], [4.170378, 1.459329, 1.992137], [7.037179, -1.384103, 1.980473], [4.11441, 6.989663, 1.980473], [8.324647, 5.58612, 3.886772], [5.551174, -0.009425, 3.901586], [5.575795, 2.80278, 4.25916], [5.600415, 5.614986, 3.901586], [2.826943, 0.019441, 3.886772], [5.913026, 0.892703, 14.016019], [5.238563, 4.712857, 14.016019], [1.918982, 0.329112, 14.02195], [4.182865, -1.376009, 14.385603], [9.232608, 5.276449, 14.02195], [5.057561, 6.669672, 12.122435], [7.277771, 5.079639, 12.12008], [3.873818, 0.525921, 12.12008], [6.094029, -1.064111, 12.122435], [5.575795, 2.80278, 12.043881], [4.182865, -1.376009, 10.142683], [9.187626, 5.333959, 10.142683], [5.835477, 0.841302, 10.142683], [5.316112, 4.764258, 10.142683], [1.963963, 0.271602, 10.142683], [6.094029, -1.064111, 8.16293], [8.361654, -2.768938, 8.238324], [5.057561, 6.669672, 8.16293], [7.277771, 5.079639, 8.165286], [3.873818, 0.525921, 8.165286], [5.238563, 4.712857, 6.269346], [1.918982, 0.329112, 6.263415], [4.182865, -1.376009, 5.899763], [9.232608, 5.276449, 6.263415], [5.913026, 0.892703, 6.269346]]}}, {"cell": "Σ5(100) twist boundary with one Nb", "site": "in place of one Pt, 0.0 Å from site 1, with like sites only 2.56 Å apart, 10 neighbours at 2.51–2.85 Å and the next at 3.50", "energy_from_the_grain_eV": 0.319, "k_mesh": [4, 4, 2], "energy_eV": -1245702.454893614, "stress_GPa": [[2.1351, -0.0939, 0.0716], [-0.0939, 2.1187, 0.0539], [0.0716, 0.0539, -1.2964]], "total_site_moment_bohr_magnetons": 0.0, "start_made_by": "relaxation in the learned potential PET-OMat", "start_angstrom": {"symbols": ["Pt", "Pt", "Pt", "Pt", "Pt", "Pt", "Pt", "Pt", "Pt", "Pt", "Pt", "Pt", "Pt", "Pt", "Pt", "Pt", "Pt", "Pt", "Pt", "Pt", "Pt", "Pt", "Pt", "Pt", "Pt", "Pt", "Pt", "Pt", "Pt", "Pt", "Pt", "Pt", "Pt", "Pt", "Pt", "Pt", "Pt", "Pt", "Pt", "Pt", "Pt", "Pt", "Pt", "Pt", "Pt", "Pt", "Pt", "Pt", "Pt", "Pt", "Pt", "Pt", "Pt", "Pt", "Pt", "Pt", "Pt", "Pt", "Pt", "Pt", "Pt", "Pt", "Pt", "Pt", "Pt", "Pt", "Pt", "Pt", "Pt", "Pt", "Pt", "Pt", "Pt", "Pt", "Pt", "Pt", "Pt", "Pt", "Pt", "Pt", "Pt", "Pt", "Pt", "Pt", "Pt", "Pt", "Pt", "Pt", "Pt", "Pt", "Pt", "Pt", "Pt", "Pt", "Pt", "Pt", "Pt", "Pt", "Nb", "Pt"], "cell": [[8.357578, -2.785859, 0.0], [2.785859, 8.357578, 0.0], [0.0, 0.0, 20.254744]], "positions": [[8.426248, 2.816766, 16.387011], [2.732613, 2.799829, 16.391215], [2.803874, 5.532379, 16.389701], [5.580603, 2.804116, 16.03676], [8.355241, 0.078151, 16.389376], [9.755776, 4.256543, 18.291773], [4.246196, 4.202932, 18.287654], [6.919747, 1.411283, 18.289141], [1.397979, 1.362061, 18.286865], [1.401846, 4.205932, 18.364788], [8.361376, -2.758135, 0.016712], [8.379808, 0.008139, 0.0105], [8.344075, 2.800973, 0.018196], [2.82177, 2.826069, 0.007082], [2.790002, 5.619207, 0.012937], [1.406202, 1.371675, 1.987405], [9.766833, 1.419042, 1.915207], [9.76307, 4.256761, 1.988204], [4.248842, 4.197479, 1.99441], [6.922719, 1.417096, 1.998282], [2.74383, 2.789774, 3.896931], [2.817921, 5.529058, 3.893942], [8.341931, -2.747901, 4.255474], [8.372991, 0.100726, 3.895692], [8.445071, 2.833077, 3.899318], [3.106407, 6.466822, 14.027598], [8.039224, -0.868253, 14.029499], [7.48394, 3.128864, 14.02642], [9.748935, 1.40482, 14.379928], [3.671008, 2.469577, 14.036247], [7.84788, 1.092856, 12.121564], [1.70935, 2.262539, 12.138411], [9.431614, 3.316885, 12.117932], [3.269448, 4.501919, 12.144478], [8.362131, -2.777697, 12.044306], [9.748417, 1.3962, 10.145413], [3.610955, 2.543656, 10.157716], [3.033246, 6.40996, 10.13297], [8.09986, -0.817841, 10.13814], [7.527387, 3.057156, 10.140375], [3.295874, 4.519172, 8.142923], [5.567895, 2.795455, 8.244224], [7.830446, 1.082795, 8.165637], [1.700813, 2.293109, 8.166726], [9.435153, 3.343101, 8.117117], [7.999563, -0.868624, 6.240254], [7.488802, 3.090453, 6.2672], [9.777214, 1.452341, 5.910254], [3.661184, 2.476682, 6.269081], [3.089914, 6.536231, 6.236623], [2.854088, 0.032279, 16.389754], [8.306354, 5.581832, 16.39012], [5.591054, -0.040276, 16.386748], [8.360717, -2.770572, 16.038158], [5.568507, 5.65276, 16.387511], [4.186764, 1.468372, 18.284891], [7.023555, -1.369399, 18.291777], [4.12983, 6.986452, 18.28806], [6.975586, 4.143199, 18.289311], [4.18309, -1.373077, 18.365371], [5.579537, 2.800658, 0.009803], [5.593157, 5.571014, 0.016206], [2.762141, 0.020236, 0.002627], [8.382292, 5.606534, 0.018348], [5.564911, 0.040527, 0.014538], [6.974025, 4.144696, 1.999327], [4.174712, -1.361932, 1.914514], [4.188011, 1.464435, 1.994714], [7.028849, -1.361576, 1.990832], [4.134927, 6.992051, 1.997569], [8.354782, 5.569309, 3.920044], [5.593787, -0.05467, 3.889707], [5.599997, 2.784741, 4.258358], [5.578859, 5.6446, 3.886603], [2.848601, 0.027339, 3.899828], [5.908796, 0.893088, 14.023032], [5.246447, 4.7134, 14.02947], [1.916566, 0.329055, 14.028382], [4.185638, -1.378993, 14.381226], [9.236595, 5.26397, 14.024581], [5.054153, 6.664019, 12.122282], [7.27476, 5.075725, 12.122795], [3.891026, 0.52216, 12.138696], [6.097925, -1.072815, 12.120423], [5.566697, 2.825128, 12.065009], [4.182637, -1.388384, 10.141159], [9.182088, 5.319215, 10.139735], [5.831588, 0.845917, 10.158987], [5.282216, 4.760158, 10.157859], [1.980409, 0.266816, 10.155118], [6.073975, -1.119248, 8.131613], [8.349738, -2.760233, 8.222698], [5.050894, 6.660578, 8.153608], [7.271178, 5.053648, 8.148287], [3.866019, 0.522385, 8.177646], [5.268829, 4.670643, 6.246791], [1.906535, 0.368456, 6.263978], [4.184479, -1.459915, 5.906802], [9.203688, 5.287739, 6.29646], [5.846255, 0.843459, 6.267555]]}, "relaxed_by_dft_angstrom": {"symbols": ["Pt", "Pt", "Pt", "Pt", "Pt", "Pt", "Pt", "Pt", "Pt", "Pt", "Pt", "Pt", "Pt", "Pt", "Pt", "Pt", "Pt", "Pt", "Pt", "Pt", "Pt", "Pt", "Pt", "Pt", "Pt", "Pt", "Pt", "Pt", "Pt", "Pt", "Pt", "Pt", "Pt", "Pt", "Pt", "Pt", "Pt", "Pt", "Pt", "Pt", "Pt", "Pt", "Pt", "Pt", "Pt", "Pt", "Pt", "Pt", "Pt", "Pt", "Pt", "Pt", "Pt", "Pt", "Pt", "Pt", "Pt", "Pt", "Pt", "Pt", "Pt", "Pt", "Pt", "Pt", "Pt", "Pt", "Pt", "Pt", "Pt", "Pt", "Pt", "Pt", "Pt", "Pt", "Pt", "Pt", "Pt", "Pt", "Pt", "Pt", "Pt", "Pt", "Pt", "Pt", "Pt", "Pt", "Pt", "Pt", "Pt", "Pt", "Pt", "Pt", "Pt", "Pt", "Pt", "Pt", "Pt", "Pt", "Nb", "Pt"], "cell": [[8.357578, -2.785859, 0.0], [2.785859, 8.357578, 0.0], [0.0, 0.0, 20.254744]], "positions": [[8.424142, 2.814784, 16.387366], [2.732953, 2.800157, 16.388718], [2.799592, 5.533662, 16.391053], [5.580795, 2.805765, 16.040717], [8.354098, 0.076108, 16.388521], [9.754895, 4.253716, 18.29199], [4.241878, 4.201682, 18.289406], [6.921966, 1.411491, 18.289745], [1.395197, 1.36722, 18.286904], [1.40364, 4.206858, 18.365685], [8.363254, -2.757847, 0.014475], [8.377095, 0.010128, 0.012185], [8.345022, 2.800312, 0.018551], [2.819473, 2.825174, 0.011049], [2.790986, 5.61753, 0.015971], [1.404716, 1.37306, 1.988015], [9.765806, 1.416686, 1.921127], [9.768639, 4.251172, 1.985126], [4.25132, 4.195075, 1.996889], [6.920622, 1.422043, 2.0031], [2.741701, 2.789887, 3.90029], [2.832216, 5.52839, 3.892483], [8.360642, -2.745447, 4.223918], [8.362374, 0.102405, 3.903665], [8.443796, 2.831575, 3.904054], [3.105563, 6.467698, 14.031263], [8.046761, -0.863197, 14.02506], [7.484611, 3.127932, 14.026641], [9.751651, 1.407543, 14.374349], [3.672568, 2.473679, 14.034353], [7.844227, 1.096032, 12.118469], [1.708871, 2.266528, 12.137722], [9.432196, 3.319077, 12.11866], [3.273739, 4.50357, 12.146327], [8.362924, -2.775139, 12.044795], [9.748031, 1.399763, 10.149015], [3.613052, 2.541835, 10.162492], [3.029756, 6.412565, 10.138355], [8.096011, -0.819083, 10.13551], [7.529572, 3.060795, 10.129219], [3.289577, 4.512708, 8.151797], [5.564206, 2.798867, 8.24624], [7.831974, 1.081656, 8.161495], [1.699225, 2.2848, 8.175245], [9.438831, 3.346924, 8.103387], [8.00394, -0.877044, 6.237924], [7.478069, 3.085819, 6.268972], [9.782086, 1.441807, 5.90889], [3.652401, 2.478662, 6.273093], [3.079126, 6.538016, 6.237804], [2.849539, 0.032439, 16.393422], [8.304066, 5.579105, 16.389896], [5.588522, -0.038879, 16.388498], [8.360205, -2.770376, 16.040167], [5.565613, 5.652868, 16.388127], [4.18674, 1.467538, 18.285469], [7.02131, -1.371574, 18.289569], [4.130087, 6.988651, 18.289572], [6.970948, 4.143625, 18.288185], [4.183155, -1.37315, 18.364398], [5.578292, 2.799372, 0.009806], [5.593811, 5.570916, 0.012543], [2.765707, 0.022051, 0.000149], [8.383866, 5.603791, 0.015979], [5.568336, 0.039896, 0.015121], [6.978405, 4.147248, 1.997604], [4.180742, -1.364616, 1.91129], [4.187196, 1.462626, 1.997167], [7.029173, -1.361393, 1.991152], [4.145734, 6.989576, 1.993522], [8.380729, 5.569933, 3.922319], [5.581973, -0.056867, 3.891279], [5.594941, 2.779912, 4.260731], [5.600794, 5.634963, 3.888562], [2.844955, 0.02162, 3.900753], [5.909037, 0.892884, 14.024061], [5.25259, 4.712599, 14.031404], [1.919174, 0.329191, 14.031008], [4.18897, -1.376649, 14.382398], [9.238835, 5.268754, 14.025732], [5.055464, 6.667873, 12.129735], [7.273925, 5.075228, 12.123683], [3.893834, 0.521583, 12.141811], [6.099133, -1.077104, 12.122777], [5.571849, 2.82568, 12.062116], [4.185883, -1.38818, 10.139983], [9.175068, 5.317736, 10.138962], [5.837379, 0.840577, 10.157587], [5.284432, 4.765392, 10.160716], [1.980751, 0.266289, 10.161331], [6.071808, -1.127325, 8.112611], [8.339322, -2.762487, 8.219888], [5.037606, 6.665896, 8.160482], [7.261653, 5.057757, 8.130585], [3.872107, 0.524499, 8.18318], [5.246457, 4.676968, 6.250362], [1.911855, 0.361616, 6.266055], [4.172264, -1.448813, 5.91907], [9.205223, 5.288639, 6.280691], [5.845242, 0.855439, 6.264933]]}}], "run_times": ["r²SCAN equation of state in the DFT code (1 atoms): 10 s on 16 vCPUs (Intel Xeon).", "vibrations with the learned potential PET-OMat (108 atoms): 93 s on 16 vCPUs (AMD EPYC).", "search for sites, and vibrations, with the learned potential PET-OMat, 4 runs (88 to 108 atoms): 73 to 137 s each on 16 vCPUs (Intel Xeon).", "r²SCAN relaxation, 12 runs (88 to 108 atoms): 51 to 935 s each on 16 vCPUs (AMD EPYC, Intel Xeon).", "search for the boundary's structure with the learned potential PET-OMat, 3 runs (88 to 100 atoms): 73 to 100 s each on 16 vCPUs (AMD EPYC).", "r²SCAN relaxation (100 atoms): 422 s on 60 vCPUs (AMD EPYC)."]}